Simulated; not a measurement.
{"material": "Ta in hcp Co at 800 K", "family": "solutes at the grain boundaries of liners, plugs and other chip metals", "design": {"metal": "hcp Co", "solute": "Ta", "kelvin": 800}, "subject": "A solute's segregation to high-angle grain boundaries of a metal", "method": "The DFT code: r²SCAN with PAW at 420 eV and Gaussian smearing of 0.2 eV, extrapolated to none, with spin where the host is Co, and a starting spin on solutes that may keep one. One solute lies in a crystal of 96 to 128 atoms, or at one of three high-angle boundaries in a periodic bicrystal of 80 to 112. The learned potential PET-OMat (or PET-MAD, for Ti, and for O and F in Co, Mo and W) picks up to four sites at each, and DFT relaxes them. The boundaries' widths, the harmonic vibrations and the thermal expansion come from such a potential. White and Coghlan's isotherm combines the sites. Each energy is corrected, from DFT's stress, for the strain that the cell would release if the grain could swell or the boundary widen. The boundary's stiffness is the potential's.", "check_against_measurements": {"summary": "No usable free energy of one solute was found measured in any of these metals, so the checks are on others. On fourteen pairs in Cu, Ni, Al, Pt and Nb, the change between two solutes was 0.28 eV off, against 0.46 for predicting no change, and on ten in Fe it was 0.55 against 0.35, mostly since P and S were 1.1 and 0.7 eV too strong, with nearly every large change in the right direction. The measured values were about 0.6 of ours, so the error grows with the strength. Four pairs in hcp metals were checked, which is too few for a verdict. Ca and Y in Mg (−0.37 and −0.25 eV) were near the −0.32 and −0.27 that we derived from single boundaries' profiles (Mouhib 2024, whose own value from the peak is about −0.16, and Robson 2016). Co and Cr in Zr were too strong by 1.2 and 0.5 eV, against tracer diffusion's −0.07 and 0 (Corvalán Moya 2007), and the cause is unchecked. In an as-grown Ru film, which needn't be at equilibrium, one impurity that segregates in our calculation wasn't enriched at the boundaries (Wang and co-workers). Nothing checks the deepest site or the added volume, and the clean boundaries' energies, which the reports print, failed a check against hot metals, by threefold in W and Mo.", "properties": {"free energy of segregation to the boundaries": {"bar": "unchecked", "least_change_taken_as_resolved": "0.7 eV"}}, "failed": {"a clean boundary's energy": "an error in a change of 0.60 in the logarithm, against a bar of 0.30 and 0.50 for predicting no change"}}, "limits": "Three ordered boundaries stand for a polycrystal's. The sites fill independently, so solutes neither attract nor repel one another, beyond their own images 5 to 10 Å away. Whether the solute would dissolve or precipitate isn't tested. A site is set aside if the boundary rebuilds around it and stays so without the solute. In the small cell one grain can slide about 1 Å towards a solute. Such sites are kept, and their number is rough. A solute with no preference comes out near −0.05 eV, since the sites that are counted can make several monolayers. The boundaries in Ti, hcp Co and Au include twins or other boundaries of low energy, since some that are more general rebuild in the potential. r²SCAN in the DFT code gives hcp Co a fault of −75 mJ/m², against a measured 27 (Korner 1983), and magnetises Pd, which is held nonmagnetic here. The causes are unchecked. A solute with spin starts from one state in each cell, and no lower one is sought. In test cells of non-magnetic metals, of which only Cu's had a grain boundary, other starts lowered none by more than 0.13 eV, except Co in Au (0.7 eV). At the twist boundaries of Ti and hcp Co, the k-mesh lacks some of the cell's symmetry along its long axis, which the DFT code may warn of. The effect wasn't measured.", "values": [{"property": "volume that one dissolved atom adds", "value": 6.923, "unit": "Å³"}, {"property": "free energy of segregation to the boundaries", "value": -0.274, "unit": "eV"}, {"property": "segregation energy at the deepest site that was calculated", "value": -0.397, "unit": "eV"}], "free_energy_of_segregation_eV_by_kelvin": {"400": -0.243, "500": -0.251, "600": -0.259, "700": -0.266, "800": -0.274, "900": -0.282}, "report": "Co is hcp here, with a = 2.471 Å, c = 4.017 Å and a bulk modulus of 233 GPa, and is ferromagnetic, with 1.88 µB an atom.\nIn the grain, Ta (in place of one Co, 12 neighbours at 2.54–2.55 Å and the next at 3.46, -0.4 µB) changes the volume by +6.92 Å³, or +65% of one Co atom's. The learned potential PET-OMat relaxed that cell, and r²SCAN relaxed it further.\nThe energy to move one Ta from the grain to each site, without vibrations, so that a negative one attracts it. The learned potential PET-OMat picked and first relaxed these sites, and r²SCAN in the DFT code relaxed them further wherever its forces asked for that. A site's number names a place in that clean boundary, and is the same for every solute in this metal. Its count can take in other sites that are nearly alike.\n  (11-22) twin, clean 0.46 J/m² at 0 K:\n    -0.27 eV, counted as 9.9 sites/nm² (in place of one Co, 0.1 Å from site 3, with like sites only 2.48 Å apart, 12 neighbours at 2.54–2.64 Å and the next at 3.37, -0.4 µB)\n    -0.17 eV, counted as 19.8 sites/nm² (in place of one Co, 0.2 Å from site 1, with like sites only 2.31 Å apart, 11 neighbours at 2.42–2.66 Å and the next at 3.07, -0.4 µB)\n    -0.17 eV, counted as 29.7 sites/nm² (in place of one Co, 0.1 Å from site 2, with like sites only 2.46 Å apart, 12 neighbours at 2.50–2.69 Å and the next at 3.40, -0.4 µB)\n    Sites set aside, since the metal stayed rebuilt in the potential once the solute was gone: 2.\n  (10-13) twin, clean 0.31 J/m² at 0 K:\n    -0.40 eV, counted as 5.3 sites/nm² (in place of one Co, 0.1 Å from site 4, with like sites only 2.47 Å apart, 12 neighbours at 2.53–2.66 Å and the next at 3.39, -0.4 µB)\n    -0.12 eV, counted as 10.7 sites/nm² (in place of one Co, 0.1 Å from site 7, with like sites only 2.45 Å apart, 12 neighbours at 2.49–2.62 Å and the next at 3.38, -0.4 µB)\n    -0.03 eV, counted as 10.7 sites/nm² (in place of one Co, 0.0 Å from site 2, with like sites only 2.47 Å apart, 12 neighbours at 2.50–2.65 Å and the next at 3.40, -0.4 µB)\n  Σ7(0001) twist, clean 0.39 J/m² at 0 K:\n    -0.18 eV, counted as 16.2 sites/nm² (in place of one Co, 0.4 Å from site 1, with like sites only 2.26 Å apart, 16 neighbours at 2.36–3.06 Å and the next at 3.59, -0.3 µB)\n    +0.23 eV, counted as 32.4 sites/nm² (in place of one Co, 0.0 Å from site 6, with like sites only 2.42 Å apart, 12 neighbours at 2.53–2.58 Å and the next at 3.42, -0.4 µB)\n    +0.27 eV, counted as 16.2 sites/nm² (in place of one Co, 0.0 Å from site 6, with like sites only 2.42 Å apart, 12 neighbours at 2.52–2.59 Å and the next at 3.40, -0.4 µB)\n    Sites set aside, since the metal stayed rebuilt in the potential once the solute was gone: 1.\nTo the three boundaries together, at 800 K and a quarter of a monolayer, the free energy of segregation is -0.27 eV. It would be -0.25 without the vibrations and thermal expansion, which are the learned potential's, on the structures that it relaxed.", "cells": [{"cell": "clean grain", "dft_version": "0.2.0", "k_mesh": [7, 7, 5], "energy_eV": -492626.2541884353, "stress_GPa": [[-0.0817, 0.0, -0.0], [0.0, -0.0817, -0.0], [-0.0, -0.0, -0.3744]], "total_site_moment_bohr_magnetons": 180.86, "start_made_by": "the ideal lattice", "start_angstrom": {"symbols": ["Co", "Co", "Co", "Co", "Co", "Co", "Co", "Co", "Co", "Co", "Co", "Co", "Co", "Co", "Co", "Co", "Co", "Co", "Co", "Co", "Co", "Co", "Co", "Co", "Co", "Co", "Co", "Co", "Co", "Co", "Co", "Co", "Co", "Co", "Co", "Co", "Co", "Co", "Co", "Co", "Co", "Co", "Co", "Co", "Co", "Co", "Co", "Co", "Co", "Co", "Co", "Co", "Co", "Co", "Co", "Co", "Co", "Co", "Co", "Co", "Co", "Co", "Co", "Co", "Co", "Co", "Co", "Co", "Co", "Co", "Co", "Co", "Co", "Co", "Co", "Co", "Co", "Co", "Co", "Co", "Co", "Co", "Co", "Co", "Co", "Co", "Co", "Co", "Co", "Co", "Co", "Co", "Co", "Co", "Co", "Co"], "cell": [[9.8848, 0.0, 0.0], [-4.9424, 8.560488, 0.0], [0.0, 0.0, 12.0507]], "positions": [[0.0, 0.0, 0.0], [0.0, 1.426748, 2.00845], [0.0, 0.0, 4.0169], [0.0, 1.426748, 6.02535], [0.0, 0.0, 8.0338], [0.0, 1.426748, 10.04225], [-1.2356, 2.140122, 0.0], [-1.2356, 3.56687, 2.00845], [-1.2356, 2.140122, 4.0169], [-1.2356, 3.56687, 6.02535], [-1.2356, 2.140122, 8.0338], [-1.2356, 3.56687, 10.04225], [-2.4712, 4.280244, 0.0], [-2.4712, 5.706992, 2.00845], [-2.4712, 4.280244, 4.0169], [-2.4712, 5.706992, 6.02535], [-2.4712, 4.280244, 8.0338], [-2.4712, 5.706992, 10.04225], [-3.7068, 6.420366, 0.0], [-3.7068, 7.847114, 2.00845], [-3.7068, 6.420366, 4.0169], [-3.7068, 7.847114, 6.02535], [-3.7068, 6.420366, 8.0338], [-3.7068, 7.847114, 10.04225], [2.4712, 0.0, 0.0], [2.4712, 1.426748, 2.00845], [2.4712, 0.0, 4.0169], [2.4712, 1.426748, 6.02535], [2.4712, 0.0, 8.0338], [2.4712, 1.426748, 10.04225], [1.2356, 2.140122, 0.0], [1.2356, 3.56687, 2.00845], [1.2356, 2.140122, 4.0169], [1.2356, 3.56687, 6.02535], [1.2356, 2.140122, 8.0338], [1.2356, 3.56687, 10.04225], [0.0, 4.280244, 0.0], [0.0, 5.706992, 2.00845], [0.0, 4.280244, 4.0169], [0.0, 5.706992, 6.02535], [0.0, 4.280244, 8.0338], [0.0, 5.706992, 10.04225], [-1.2356, 6.420366, 0.0], [-1.2356, 7.847114, 2.00845], [-1.2356, 6.420366, 4.0169], [-1.2356, 7.847114, 6.02535], [-1.2356, 6.420366, 8.0338], [-1.2356, 7.847114, 10.04225], [4.9424, 0.0, 0.0], [4.9424, 1.426748, 2.00845], [4.9424, 0.0, 4.0169], [4.9424, 1.426748, 6.02535], [4.9424, 0.0, 8.0338], [4.9424, 1.426748, 10.04225], [3.7068, 2.140122, 0.0], [3.7068, 3.56687, 2.00845], [3.7068, 2.140122, 4.0169], [3.7068, 3.56687, 6.02535], [3.7068, 2.140122, 8.0338], [3.7068, 3.56687, 10.04225], [2.4712, 4.280244, 0.0], [2.4712, 5.706992, 2.00845], [2.4712, 4.280244, 4.0169], [2.4712, 5.706992, 6.02535], [2.4712, 4.280244, 8.0338], [2.4712, 5.706992, 10.04225], [1.2356, 6.420366, 0.0], [1.2356, 7.847114, 2.00845], [1.2356, 6.420366, 4.0169], [1.2356, 7.847114, 6.02535], [1.2356, 6.420366, 8.0338], [1.2356, 7.847114, 10.04225], [7.4136, 0.0, 0.0], [7.4136, 1.426748, 2.00845], [7.4136, 0.0, 4.0169], [7.4136, 1.426748, 6.02535], [7.4136, 0.0, 8.0338], [7.4136, 1.426748, 10.04225], [6.178, 2.140122, 0.0], [6.178, 3.56687, 2.00845], [6.178, 2.140122, 4.0169], [6.178, 3.56687, 6.02535], [6.178, 2.140122, 8.0338], [6.178, 3.56687, 10.04225], [4.9424, 4.280244, 0.0], [4.9424, 5.706992, 2.00845], [4.9424, 4.280244, 4.0169], [4.9424, 5.706992, 6.02535], [4.9424, 4.280244, 8.0338], [4.9424, 5.706992, 10.04225], [3.7068, 6.420366, 0.0], [3.7068, 7.847114, 2.00845], [3.7068, 6.420366, 4.0169], [3.7068, 7.847114, 6.02535], [3.7068, 6.420366, 8.0338], [3.7068, 7.847114, 10.04225]]}, "relaxed_by_dft_angstrom": {"symbols": ["Co", "Co", "Co", "Co", "Co", "Co", "Co", "Co", "Co", "Co", "Co", "Co", "Co", "Co", "Co", "Co", "Co", "Co", "Co", "Co", "Co", "Co", "Co", "Co", "Co", "Co", "Co", "Co", "Co", "Co", "Co", "Co", "Co", "Co", "Co", "Co", "Co", "Co", "Co", "Co", "Co", "Co", "Co", "Co", "Co", "Co", "Co", "Co", "Co", "Co", "Co", "Co", "Co", "Co", "Co", "Co", "Co", "Co", "Co", "Co", "Co", "Co", "Co", "Co", "Co", "Co", "Co", "Co", "Co", "Co", "Co", "Co", "Co", "Co", "Co", "Co", "Co", "Co", "Co", "Co", "Co", "Co", "Co", "Co", "Co", "Co", "Co", "Co", "Co", "Co", "Co", "Co", "Co", "Co", "Co", "Co"], "cell": [[9.8848, 0.0, 0.0], [-4.9424, 8.560488, 0.0], [0.0, 0.0, 12.0507]], "positions": [[-0.0, 0.0, -0.0], [-0.0, 1.426748, 2.00845], [-0.0, 0.0, 4.0169], [-0.0, 1.426748, 6.02535], [-0.0, 0.0, 8.0338], [-0.0, 1.426748, 10.04225], [-1.2356, 2.140122, -0.0], [-1.2356, 3.56687, 2.00845], [-1.2356, 2.140122, 4.0169], [-1.2356, 3.56687, 6.02535], [-1.2356, 2.140122, 8.0338], [-1.2356, 3.56687, 10.04225], [-2.4712, 4.280244, -0.0], [-2.4712, 5.706992, 2.00845], [-2.4712, 4.280244, 4.0169], [-2.4712, 5.706992, 6.02535], [-2.4712, 4.280244, 8.0338], [-2.4712, 5.706992, 10.04225], [-3.7068, 6.420366, -0.0], [-3.7068, 7.847114, 2.00845], [-3.7068, 6.420366, 4.0169], [-3.7068, 7.847114, 6.02535], [-3.7068, 6.420366, 8.0338], [-3.7068, 7.847114, 10.04225], [2.4712, 0.0, -0.0], [2.4712, 1.426748, 2.00845], [2.4712, 0.0, 4.0169], [2.4712, 1.426748, 6.02535], [2.4712, 0.0, 8.0338], [2.4712, 1.426748, 10.04225], [1.2356, 2.140122, -0.0], [1.2356, 3.56687, 2.00845], [1.2356, 2.140122, 4.0169], [1.2356, 3.56687, 6.02535], [1.2356, 2.140122, 8.0338], [1.2356, 3.56687, 10.04225], [-0.0, 4.280244, -0.0], [-0.0, 5.706992, 2.00845], [-0.0, 4.280244, 4.0169], [-0.0, 5.706992, 6.02535], [-0.0, 4.280244, 8.0338], [-0.0, 5.706992, 10.04225], [-1.2356, 6.420366, -0.0], [-1.2356, 7.847114, 2.00845], [-1.2356, 6.420366, 4.0169], [-1.2356, 7.847114, 6.02535], [-1.2356, 6.420366, 8.0338], [-1.2356, 7.847114, 10.04225], [4.9424, 0.0, -0.0], [4.9424, 1.426748, 2.00845], [4.9424, 0.0, 4.0169], [4.9424, 1.426748, 6.02535], [4.9424, 0.0, 8.0338], [4.9424, 1.426748, 10.04225], [3.7068, 2.140122, -0.0], [3.7068, 3.56687, 2.00845], [3.7068, 2.140122, 4.0169], [3.7068, 3.56687, 6.02535], [3.7068, 2.140122, 8.0338], [3.7068, 3.56687, 10.04225], [2.4712, 4.280244, -0.0], [2.4712, 5.706992, 2.00845], [2.4712, 4.280244, 4.0169], [2.4712, 5.706992, 6.02535], [2.4712, 4.280244, 8.0338], [2.4712, 5.706992, 10.04225], [1.2356, 6.420366, -0.0], [1.2356, 7.847114, 2.00845], [1.2356, 6.420366, 4.0169], [1.2356, 7.847114, 6.02535], [1.2356, 6.420366, 8.0338], [1.2356, 7.847114, 10.04225], [7.4136, 0.0, -0.0], [7.4136, 1.426748, 2.00845], [7.4136, 0.0, 4.0169], [7.4136, 1.426748, 6.02535], [7.4136, 0.0, 8.0338], [7.4136, 1.426748, 10.04225], [6.178, 2.140122, -0.0], [6.178, 3.56687, 2.00845], [6.178, 2.140122, 4.0169], [6.178, 3.56687, 6.02535], [6.178, 2.140122, 8.0338], [6.178, 3.56687, 10.04225], [4.9424, 4.280244, -0.0], [4.9424, 5.706992, 2.00845], [4.9424, 4.280244, 4.0169], [4.9424, 5.706992, 6.02535], [4.9424, 4.280244, 8.0338], [4.9424, 5.706992, 10.04225], [3.7068, 6.420366, -0.0], [3.7068, 7.847114, 2.00845], [3.7068, 6.420366, 4.0169], [3.7068, 7.847114, 6.02535], [3.7068, 6.420366, 8.0338], [3.7068, 7.847114, 10.04225]]}}, {"cell": "grain with one Ta", "site": "in place of one Co, 12 neighbours at 2.54–2.55 Å and the next at 3.46, -0.4 µB", "energy_from_the_grain_eV": 0.0, "dft_version": "0.2.0", "k_mesh": [7, 7, 5], "energy_eV": -497438.5795871318, "stress_GPa": [[-1.6536, -0.0, -0.0], [-0.0, -1.6536, -0.0], [-0.0, -0.0, -1.9682]], "total_site_moment_bohr_magnetons": 176.6, "start_made_by": "relaxation in the learned potential PET-OMat", "start_angstrom": {"symbols": ["Ta", "Co", "Co", "Co", "Co", "Co", "Co", "Co", "Co", "Co", "Co", "Co", "Co", "Co", "Co", "Co", "Co", "Co", "Co", "Co", "Co", "Co", "Co", "Co", "Co", "Co", "Co", "Co", "Co", "Co", "Co", "Co", "Co", "Co", "Co", "Co", "Co", "Co", "Co", "Co", "Co", "Co", "Co", "Co", "Co", "Co", "Co", "Co", "Co", "Co", "Co", "Co", "Co", "Co", "Co", "Co", "Co", "Co", "Co", "Co", "Co", "Co", "Co", "Co", "Co", "Co", "Co", "Co", "Co", "Co", "Co", "Co", "Co", "Co", "Co", "Co", "Co", "Co", "Co", "Co", "Co", "Co", "Co", "Co", "Co", "Co", "Co", "Co", "Co", "Co", "Co", "Co", "Co", "Co", "Co", "Co"], "cell": [[9.8848, 0.0, 0.0], [-4.9424, 8.560488, 0.0], [0.0, 0.0, 12.0507]], "positions": [[0.000944, 0.003896, 0.004883], [0.000944, 1.475344, 2.079857], [0.000944, 0.003896, 4.021875], [0.000944, 1.430849, 6.030233], [0.000944, 0.003896, 8.038592], [0.000944, 1.475344, 9.980609], [-1.262066, 2.201348, 0.004883], [-1.236052, 3.578482, 2.023996], [-1.24469, 2.147605, 4.03843], [-1.234008, 3.574635, 6.030233], [-1.24469, 2.147605, 8.022036], [-1.236052, 3.578482, 10.036471], [-2.466012, 4.28659, 0.004883], [-2.464272, 5.705821, 2.023996], [-2.472057, 4.2831, 4.025972], [-2.466582, 5.709515, 6.030233], [-2.472057, 4.2831, 8.034494], [-2.464272, 5.705821, 10.036471], [-3.669912, 6.371859, 0.004883], [-3.667144, 7.82866, 2.079857], [-3.707766, 6.413779, 4.03843], [-3.705679, 7.850908, 6.030233], [-3.707766, 6.413779, 8.022036], [-3.667144, 7.82866, 9.980609], [2.535498, -0.00103, 0.004883], [2.460504, 1.423924, 2.001335], [2.480268, 0.010793, 4.03843], [2.476906, 1.433393, 6.030233], [2.480268, 0.010793, 8.022036], [2.460504, 1.423924, 10.059131], [1.263955, 2.201348, 0.004883], [1.237941, 3.578482, 2.023996], [1.246579, 2.147605, 4.03843], [1.235897, 3.574635, 6.030233], [1.246579, 2.147605, 8.022036], [1.237941, 3.578482, 10.036471], [0.000944, 4.288821, 0.004883], [0.000944, 5.710888, 2.016147], [0.000944, 4.284397, 4.02492], [0.000944, 5.710888, 6.030233], [0.000944, 4.284397, 8.035546], [0.000944, 5.710888, 10.044319], [-1.230602, 6.421922, 0.004883], [-1.227276, 7.848362, 2.023996], [-1.234434, 6.424134, 4.02492], [-1.231629, 7.848515, 6.030233], [-1.234434, 6.424134, 8.035546], [-1.227276, 7.848362, 10.036471], [4.943344, -0.001004, 0.004883], [4.943344, 1.428712, 2.012289], [4.943344, 0.005976, 4.025972], [4.943344, 1.432676, 6.030233], [4.943344, 0.005976, 8.034494], [4.943344, 1.428712, 10.048178], [3.71209, 2.146528, 0.004883], [3.706071, 3.571733, 2.012289], [3.708741, 2.144594, 4.015577], [3.709503, 3.569751, 6.030233], [3.708741, 2.144594, 8.044889], [3.706071, 3.571733, 10.048178], [2.467901, 4.28659, 0.004883], [2.466161, 5.705821, 2.023996], [2.473945, 4.2831, 4.025972], [2.46847, 5.709515, 6.030233], [2.473945, 4.2831, 8.034494], [2.466161, 5.705821, 10.036471], [1.23249, 6.421922, 0.004883], [1.229164, 7.848362, 2.023996], [1.236322, 6.424134, 4.02492], [1.233518, 7.848515, 6.030233], [1.236322, 6.424134, 8.035546], [1.229164, 7.848362, 10.036471], [7.35119, -0.00103, 0.004883], [7.426184, 1.423924, 2.001335], [7.40642, 0.010793, 4.03843], [7.409783, 1.433393, 6.030233], [7.40642, 0.010793, 8.022036], [7.426184, 1.423924, 10.059131], [6.174598, 2.146528, 0.004883], [6.180618, 3.571733, 2.012289], [6.177948, 2.144594, 4.015577], [6.177185, 3.569751, 6.030233], [6.177948, 2.144594, 8.044889], [6.180618, 3.571733, 10.048178], [4.943344, 4.279122, 0.004883], [4.943344, 5.724329, 2.001335], [4.943344, 4.28299, 4.015577], [4.943344, 5.70539, 6.030233], [4.943344, 4.28299, 8.044889], [4.943344, 5.724329, 10.059131], [3.671801, 6.371859, 0.004883], [3.669033, 7.82866, 2.079857], [3.709655, 6.413779, 4.03843], [3.707567, 7.850908, 6.030233], [3.709655, 6.413779, 8.022036], [3.669033, 7.82866, 9.980609]]}, "relaxed_by_dft_angstrom": {"symbols": ["Ta", "Co", "Co", "Co", "Co", "Co", "Co", "Co", "Co", "Co", "Co", "Co", "Co", "Co", "Co", "Co", "Co", "Co", "Co", "Co", "Co", "Co", "Co", "Co", "Co", "Co", "Co", "Co", "Co", "Co", "Co", "Co", "Co", "Co", "Co", "Co", "Co", "Co", "Co", "Co", "Co", "Co", "Co", "Co", "Co", "Co", "Co", "Co", "Co", "Co", "Co", "Co", "Co", "Co", "Co", "Co", "Co", "Co", "Co", "Co", "Co", "Co", "Co", "Co", "Co", "Co", "Co", "Co", "Co", "Co", "Co", "Co", "Co", "Co", "Co", "Co", "Co", "Co", "Co", "Co", "Co", "Co", "Co", "Co", "Co", "Co", "Co", "Co", "Co", "Co", "Co", "Co", "Co", "Co", "Co", "Co"], "cell": [[9.8848, 0.0, 0.0], [-4.9424, 8.560488, 0.0], [0.0, 0.0, 12.0507]], "positions": [[0.000944, 0.003896, 0.004883], [0.000944, 1.474502, 2.092751], [0.000944, 0.003896, 4.018425], [0.000944, 1.434905, 6.030233], [0.000944, 0.003896, 8.042041], [0.000944, 1.474502, 9.967715], [-1.261417, 2.211108, 0.004883], [-1.237032, 3.581333, 2.021441], [-1.246561, 2.149243, 4.042339], [-1.231928, 3.575943, 6.030233], [-1.246561, 2.149243, 8.018127], [-1.237032, 3.581333, 10.039026], [-2.466507, 4.286305, 0.004883], [-2.462293, 5.703547, 2.021441], [-2.472616, 4.282778, 4.030842], [-2.464409, 5.710662, 6.030233], [-2.472616, 4.282778, 8.029624], [-2.462293, 5.703547, 10.039026], [-3.661135, 6.367542, 0.004883], [-3.667874, 7.829082, 2.092751], [-3.707284, 6.41134, 4.042339], [-3.702166, 7.84888, 6.030233], [-3.707284, 6.41134, 8.018127], [-3.667874, 7.829082, 9.967715], [2.543626, -0.006473, 0.004883], [2.451736, 1.418861, 1.988955], [2.482622, 0.011594, 4.042339], [2.477387, 1.433671, 6.030233], [2.482622, 0.011594, 8.018127], [2.451736, 1.418861, 10.071511], [1.263305, 2.211108, 0.004883], [1.238921, 3.581333, 2.021441], [1.248449, 2.149243, 4.042339], [1.233816, 3.575943, 6.030233], [1.248449, 2.149243, 8.018127], [1.238921, 3.581333, 10.039026], [0.000944, 4.300591, 0.004883], [0.000944, 5.710888, 2.026819], [0.000944, 4.281769, 4.027072], [0.000944, 5.710888, 6.030233], [0.000944, 4.281769, 8.033394], [0.000944, 5.710888, 10.033647], [-1.220409, 6.416037, 0.004883], [-1.224316, 7.847785, 2.021441], [-1.23671, 6.425448, 4.027072], [-1.231537, 7.84606, 6.030233], [-1.23671, 6.425448, 8.033394], [-1.224316, 7.847785, 10.039026], [4.943344, -0.000432, 0.004883], [4.943344, 1.429368, 2.015608], [4.943344, 0.006621, 4.030842], [4.943344, 1.432488, 6.030233], [4.943344, 0.006621, 8.029624], [4.943344, 1.429368, 10.044858], [3.715411, 2.148445, 0.004883], [3.706639, 3.571405, 2.015608], [3.709924, 2.145277, 4.009732], [3.709341, 3.569845, 6.030233], [3.709924, 2.145277, 8.050734], [3.706639, 3.571405, 10.044858], [2.468395, 4.286305, 0.004883], [2.464181, 5.703547, 2.021441], [2.474504, 4.282778, 4.030842], [2.466298, 5.710662, 6.030233], [2.474504, 4.282778, 8.029624], [2.464181, 5.703547, 10.039026], [1.222297, 6.416037, 0.004883], [1.226205, 7.847785, 2.021441], [1.238598, 6.425448, 4.027072], [1.233425, 7.84606, 6.030233], [1.238598, 6.425448, 8.033394], [1.226205, 7.847785, 10.039026], [7.343063, -0.006473, 0.004883], [7.434953, 1.418861, 1.988955], [7.404067, 0.011594, 4.042339], [7.409301, 1.433671, 6.030233], [7.404067, 0.011594, 8.018127], [7.434953, 1.418861, 10.071511], [6.171277, 2.148445, 0.004883], [6.18005, 3.571405, 2.015608], [6.176765, 2.145277, 4.009732], [6.177348, 3.569845, 6.030233], [6.176765, 2.145277, 8.050734], [6.18005, 3.571405, 10.044858], [4.943344, 4.275287, 0.004883], [4.943344, 5.734454, 1.988955], [4.943344, 4.281624, 4.009732], [4.943344, 5.704834, 6.030233], [4.943344, 4.281624, 8.050734], [4.943344, 5.734454, 10.071511], [3.663024, 6.367542, 0.004883], [3.669762, 7.829082, 2.092751], [3.709172, 6.41134, 4.042339], [3.704054, 7.84888, 6.030233], [3.709172, 6.41134, 8.018127], [3.669762, 7.829082, 9.967715]]}}, {"cell": "clean (11-22) twin boundary", "dft_version": "0.2.0", "k_mesh": [5, 5, 2], "energy_eV": -410519.5424346271, "stress_GPa": [[1.3604, -0.0, -0.0], [-0.0, 0.4799, -0.1752], [-0.0, -0.1752, 0.0908]], "total_site_moment_bohr_magnetons": 152.52, "start_made_by": "relaxation in the learned potential PET-OMat", "start_angstrom": {"symbols": ["Co", "Co", "Co", "Co", "Co", "Co", "Co", "Co", "Co", "Co", "Co", "Co", "Co", "Co", "Co", "Co", "Co", "Co", "Co", "Co", "Co", "Co", "Co", "Co", "Co", "Co", "Co", "Co", "Co", "Co", "Co", "Co", "Co", "Co", "Co", "Co", "Co", "Co", "Co", "Co", "Co", "Co", "Co", "Co", "Co", "Co", "Co", "Co", "Co", "Co", "Co", "Co", "Co", "Co", "Co", "Co", "Co", "Co", "Co", "Co", "Co", "Co", "Co", "Co", "Co", "Co", "Co", "Co", "Co", "Co", "Co", "Co", "Co", "Co", "Co", "Co", "Co", "Co", "Co", "Co"], "cell": [[4.280244, 4.716176, -0.0], [-4.280244, 4.716176, -0.0], [0.0, 0.786029, 21.322806]], "positions": [[0.723944, 2.575243, 16.57412], [1.429356, 4.933331, 16.57412], [-1.423323, 6.639956, 17.659697], [-0.703622, 8.998044, 17.659697], [-3.556902, 5.983425, 18.693677], [1.429957, 3.625337, 18.693677], [2.86173, 5.321001, 19.757704], [-0.70843, 7.679089, 19.757704], [0.722395, 4.665199, 20.803039], [-2.849339, 7.023287, 20.803039], [2.862517, 3.218918, 0.538792], [-0.709217, 5.577006, 0.538792], [0.721608, 2.563116, 1.584127], [-2.848552, 4.921204, 1.584127], [-1.41678, 6.616868, 2.648154], [3.570079, 4.25878, 2.648154], [0.716799, 1.244161, 3.682134], [1.4365, 3.602249, 3.682134], [-1.416178, 5.308874, 4.767712], [-0.710766, 7.666962, 4.767712], [3.580911, 5.60091, 15.579038], [-1.427612, 7.958998, 15.579038], [0.703545, 3.863299, 14.423604], [-2.830489, 6.221387, 14.423604], [-1.425213, 7.945922, 13.262714], [-0.701731, 5.587834, 13.262714], [0.724181, 2.568097, 12.275909], [1.429119, 4.926185, 12.275909], [-1.421159, 6.626844, 11.177672], [-0.705785, 8.984932, 11.177672], [0.718963, 1.257273, 10.164159], [1.434337, 3.615361, 10.164159], [-1.415941, 5.31602, 9.065922], [-0.711003, 7.674108, 9.065922], [0.714909, 4.65437, 8.079118], [1.438391, 2.296283, 8.079118], [2.843667, 4.020818, 6.918227], [-0.690367, 6.378906, 6.918227], [1.440789, 2.283207, 5.762793], [-3.567734, 4.641295, 5.762793], [0.723944, 7.291419, 16.57412], [-2.850888, 4.933331, 16.57412], [2.856921, 6.639956, 17.659697], [-0.703622, 4.281868, 17.659697], [0.723342, 5.983425, 18.693677], [1.429957, 8.341513, 18.693677], [-1.418514, 5.321001, 19.757704], [-0.70843, 2.962913, 19.757704], [0.722395, 9.381375, 20.803039], [1.430905, 7.023287, 20.803039], [-1.417727, 3.218918, 0.538792], [-0.709217, 0.86083, 0.538792], [0.721608, 7.279292, 1.584127], [1.431692, 4.921204, 1.584127], [-1.41678, 1.900692, 2.648154], [-0.710165, 4.25878, 2.648154], [0.716799, 5.960337, 3.682134], [-2.843743, 3.602249, 3.682134], [2.864065, 5.308874, 4.767712], [-0.710766, 2.950786, 4.767712], [-0.699333, 5.60091, 15.579038], [-1.427612, 3.242822, 15.579038], [0.703545, 8.579475, 14.423604], [1.449755, 6.221387, 14.423604], [-1.425213, 3.229747, 13.262714], [3.578513, 5.587834, 13.262714], [0.724181, 7.284273, 12.275909], [-2.851125, 4.926185, 12.275909], [2.859085, 6.626844, 11.177672], [-0.705785, 4.268756, 11.177672], [0.718963, 5.973449, 10.164159], [-2.845907, 3.615361, 10.164159], [2.864303, 5.31602, 9.065922], [-0.711003, 2.957932, 9.065922], [-3.565335, 4.65437, 8.079118], [1.438391, 7.012458, 8.079118], [-1.436577, 4.020818, 6.918227], [-0.690367, 1.66273, 6.918227], [1.440789, 6.999383, 5.762793], [0.71251, 4.641295, 5.762793]]}, "relaxed_by_dft_angstrom": {"symbols": ["Co", "Co", "Co", "Co", "Co", "Co", "Co", "Co", "Co", "Co", "Co", "Co", "Co", "Co", "Co", "Co", "Co", "Co", "Co", "Co", "Co", "Co", "Co", "Co", "Co", "Co", "Co", "Co", "Co", "Co", "Co", "Co", "Co", "Co", "Co", "Co", "Co", "Co", "Co", "Co", "Co", "Co", "Co", "Co", "Co", "Co", "Co", "Co", "Co", "Co", "Co", "Co", "Co", "Co", "Co", "Co", "Co", "Co", "Co", "Co", "Co", "Co", "Co", "Co", "Co", "Co", "Co", "Co", "Co", "Co", "Co", "Co", "Co", "Co", "Co", "Co", "Co", "Co", "Co", "Co"], "cell": [[4.280244, 4.716176, 0.0], [-4.280244, 4.716176, 0.0], [0.0, 0.786029, 21.322806]], "positions": [[0.732962, 2.529974, 16.562484], [1.420337, 4.888062, 16.562484], [-1.426936, 6.599823, 17.658093], [-0.700009, 8.957911, 17.658093], [-3.56011, 5.962594, 18.68955], [1.433165, 3.604506, 18.68955], [2.861705, 5.31477, 19.758347], [-0.708406, 7.672858, 19.758347], [0.724321, 4.660887, 20.80102], [-2.851266, 7.018975, 20.80102], [2.864443, 3.22323, 0.540811], [-0.711144, 5.581318, 0.540811], [0.721583, 2.569347, 1.583484], [-2.848528, 4.927435, 1.583484], [-1.419988, 6.637699, 2.652281], [3.573287, 4.279611, 2.652281], [0.713186, 1.284294, 3.683738], [1.440113, 3.642382, 3.683738], [-1.40716, 5.354143, 4.779347], [-0.719785, 7.712231, 4.779347], [3.563577, 5.572901, 15.574572], [-1.410278, 7.930989, 15.574572], [0.697778, 3.814383, 14.421093], [-2.824722, 6.172471, 14.421093], [-1.410593, 7.943969, 13.262418], [-0.716351, 5.585881, 13.262418], [0.733114, 2.537089, 12.284213], [1.420186, 4.895177, 12.284213], [-1.429402, 6.611504, 11.176826], [-0.697543, 8.969592, 11.176826], [0.71072, 1.272613, 10.165005], [1.442579, 3.630701, 10.165005], [-1.407008, 5.347028, 9.057618], [-0.719936, 7.705116, 9.057618], [0.729529, 4.656324, 8.079413], [1.423771, 2.298236, 8.079413], [2.8379, 4.069734, 6.920738], [-0.6846, 6.427822, 6.920738], [1.423455, 2.311216, 5.76726], [-3.5504, 4.669304, 5.76726], [0.732962, 7.24615, 16.562484], [-2.859907, 4.888062, 16.562484], [2.853308, 6.599823, 17.658093], [-0.700009, 4.241735, 17.658093], [0.720134, 5.962594, 18.68955], [1.433165, 8.320682, 18.68955], [-1.418539, 5.31477, 19.758347], [-0.708406, 2.956682, 19.758347], [0.724321, 9.377063, 20.80102], [1.428978, 7.018975, 20.80102], [-1.415801, 3.22323, 0.540811], [-0.711144, 0.865142, 0.540811], [0.721583, 7.285523, 1.583484], [1.431716, 4.927435, 1.583484], [-1.419988, 1.921523, 2.652281], [-0.706957, 4.279611, 2.652281], [0.713186, 6.00047, 3.683738], [-2.840131, 3.642382, 3.683738], [2.873084, 5.354143, 4.779347], [-0.719785, 2.996055, 4.779347], [-0.716667, 5.572901, 15.574572], [-1.410278, 3.214813, 15.574572], [0.697778, 8.530559, 14.421093], [1.455522, 6.172471, 14.421093], [-1.410593, 3.227793, 13.262418], [3.563893, 5.585881, 13.262418], [0.733114, 7.253265, 12.284213], [-2.860058, 4.895177, 12.284213], [2.850842, 6.611504, 11.176826], [-0.697543, 4.253416, 11.176826], [0.71072, 5.988789, 10.165005], [-2.837665, 3.630701, 10.165005], [2.873236, 5.347028, 9.057618], [-0.719936, 2.98894, 9.057618], [-3.550715, 4.656324, 8.079413], [1.423771, 7.014412, 8.079413], [-1.442344, 4.069734, 6.920738], [-0.6846, 1.711646, 6.920738], [1.423455, 7.027392, 5.76726], [0.729844, 4.669304, 5.76726]]}}, {"cell": "(11-22) twin boundary with one Ta", "site": "in place of one Co, 0.1 Å from site 3, with like sites only 2.48 Å apart, 12 neighbours at 2.54–2.64 Å and the next at 3.37, -0.4 µB", "energy_from_the_grain_eV": -0.27, "dft_version": "0.2.0", "k_mesh": [5, 5, 2], "energy_eV": -415332.14836058096, "stress_GPa": [[-0.4404, -0.4611, -0.0071], [-0.4611, -1.1053, -0.0124], [-0.0071, -0.0124, -1.4983]], "total_site_moment_bohr_magnetons": 148.1, "start_made_by": "relaxation in the learned potential PET-OMat", "start_angstrom": {"symbols": ["Co", "Co", "Co", "Co", "Co", "Co", "Co", "Co", "Co", "Co", "Co", "Co", "Co", "Co", "Co", "Co", "Co", "Co", "Co", "Co", "Co", "Co", "Co", "Co", "Co", "Co", "Co", "Co", "Co", "Co", "Co", "Co", "Co", "Co", "Co", "Co", "Co", "Co", "Co", "Co", "Co", "Co", "Co", "Co", "Co", "Co", "Co", "Co", "Co", "Co", "Co", "Co", "Co", "Co", "Co", "Co", "Co", "Co", "Co", "Co", "Co", "Co", "Co", "Ta", "Co", "Co", "Co", "Co", "Co", "Co", "Co", "Co", "Co", "Co", "Co", "Co", "Co", "Co", "Co", "Co"], "cell": [[4.280244, 4.716176, 0.0], [-4.280244, 4.716176, 0.0], [0.0, 0.786029, 21.322806]], "positions": [[0.759508, 2.52938, 16.59518], [1.421041, 4.859379, 16.637199], [-1.421558, 6.603828, 17.686485], [-0.702952, 8.963435, 17.691147], [-3.561428, 5.962508, 18.716357], [1.436132, 3.596922, 18.730906], [2.860746, 5.317866, 19.780674], [-0.703283, 7.674961, 19.783291], [0.721854, 4.660122, 20.823764], [-2.849646, 7.017183, 20.824921], [2.86308, 3.224397, 0.556039], [-0.710221, 5.582103, 0.557985], [0.720167, 2.56925, 1.596791], [-2.847077, 4.926953, 1.59752], [-1.421642, 6.637816, 2.661379], [3.57392, 4.279726, 2.660576], [0.711212, 1.283559, 3.689055], [1.441499, 3.642167, 3.687658], [-1.408355, 5.354334, 4.780718], [-0.718766, 7.71319, 4.780114], [3.637338, 5.570024, 15.616878], [-1.390883, 7.956334, 15.5793], [0.635484, 3.717433, 14.426485], [-2.793984, 6.174246, 14.425436], [-1.390912, 7.976798, 13.268474], [-0.763499, 5.589133, 13.237359], [0.760236, 2.542979, 12.26209], [1.422442, 4.871587, 12.219863], [-1.424127, 6.622502, 11.158546], [-0.699596, 8.981105, 11.153747], [0.709412, 1.278803, 10.150029], [1.445748, 3.628891, 10.131745], [-1.405404, 5.357403, 9.045079], [-0.714608, 7.713603, 9.043165], [0.727288, 4.661178, 8.06684], [1.425338, 2.299861, 8.065832], [2.836008, 4.073678, 6.915979], [-0.683492, 6.431253, 6.912817], [1.424674, 2.31084, 5.761656], [-3.551233, 4.667181, 5.764329], [0.713711, 7.265631, 16.623352], [-2.845494, 4.872979, 16.60381], [2.852371, 6.599609, 17.659265], [-0.69088, 4.242851, 17.700609], [0.724316, 5.966443, 18.722152], [1.439979, 8.322279, 18.726838], [-1.417945, 5.319054, 19.781688], [-0.709385, 2.952732, 19.780077], [0.723628, 9.378406, 20.82269], [1.43045, 7.018387, 20.82526], [-1.417078, 3.223035, 0.556737], [-0.70951, 0.8658, 0.557727], [0.719685, 7.285865, 1.596744], [1.433015, 4.927322, 1.596336], [-1.421647, 1.921396, 2.661255], [-0.706035, 4.279637, 2.660641], [0.711218, 5.999568, 3.687832], [-2.838924, 3.642695, 3.68769], [2.872582, 5.353582, 4.780748], [-0.718996, 2.997344, 4.77984], [-0.765594, 5.568055, 15.60895], [-1.37651, 3.243079, 15.618938], [0.73722, 8.59497, 14.426074], [1.483723, 6.117993, 14.426982], [-1.37798, 3.264771, 13.22746], [3.638398, 5.591417, 13.230037], [0.713974, 7.278912, 12.233722], [-2.845299, 4.885788, 12.252508], [2.849603, 6.618136, 11.186773], [-0.687319, 4.260959, 11.144094], [0.716214, 5.998852, 10.142302], [-2.830047, 3.637993, 10.136641], [2.872489, 5.356447, 9.046159], [-0.721188, 2.990898, 9.045571], [-3.551022, 4.664939, 8.068846], [1.423435, 7.019513, 8.063239], [-1.443806, 4.072582, 6.915289], [-0.68274, 1.714764, 6.913352], [1.425368, 7.025486, 5.76021], [0.728601, 4.668209, 5.763168]]}, "relaxed_by_dft_angstrom": {"symbols": ["Co", "Co", "Co", "Co", "Co", "Co", "Co", "Co", "Co", "Co", "Co", "Co", "Co", "Co", "Co", "Co", "Co", "Co", "Co", "Co", "Co", "Co", "Co", "Co", "Co", "Co", "Co", "Co", "Co", "Co", "Co", "Co", "Co", "Co", "Co", "Co", "Co", "Co", "Co", "Co", "Co", "Co", "Co", "Co", "Co", "Co", "Co", "Co", "Co", "Co", "Co", "Co", "Co", "Co", "Co", "Co", "Co", "Co", "Co", "Co", "Co", "Co", "Co", "Ta", "Co", "Co", "Co", "Co", "Co", "Co", "Co", "Co", "Co", "Co", "Co", "Co", "Co", "Co", "Co", "Co"], "cell": [[4.280244, 4.716176, 0.0], [-4.280244, 4.716176, 0.0], [0.0, 0.786029, 21.322806]], "positions": [[0.765739, 2.527021, 16.603069], [1.422861, 4.851343, 16.648005], [-1.415528, 6.588552, 17.68623], [-0.702204, 8.953069, 17.700922], [-3.560461, 5.959946, 18.715281], [1.439088, 3.594843, 18.738691], [2.860173, 5.31702, 19.786502], [-0.705212, 7.666137, 19.787206], [0.718469, 4.656498, 20.822642], [-2.85014, 7.010157, 20.828014], [2.85888, 3.224567, 0.558283], [-0.71019, 5.584887, 0.563127], [0.716903, 2.572498, 1.596318], [-2.847589, 4.929645, 1.5956], [-1.426561, 6.640104, 2.661906], [3.574429, 4.280545, 2.660061], [0.707838, 1.291771, 3.688878], [1.440187, 3.651473, 3.689018], [-1.410593, 5.362517, 4.780815], [-0.720769, 7.722548, 4.780443], [3.652658, 5.559742, 15.622348], [-1.377375, 7.965816, 15.5845], [0.649016, 3.709067, 14.429133], [-2.79485, 6.175434, 14.428272], [-1.381766, 8.003904, 13.263007], [-0.766559, 5.589838, 13.236412], [0.766524, 2.549881, 12.255759], [1.419652, 4.875203, 12.209017], [-1.419967, 6.611758, 11.156223], [-0.699778, 8.975376, 11.143614], [0.709409, 1.282233, 10.151207], [1.448153, 3.633386, 10.123355], [-1.405522, 5.356035, 9.035102], [-0.722263, 7.708374, 9.035433], [0.724175, 4.65369, 8.068938], [1.42203, 2.288581, 8.063797], [2.831432, 4.082957, 6.9116], [-0.683952, 6.442506, 6.90699], [1.422244, 2.320547, 5.757907], [-3.554594, 4.677454, 5.764177], [0.7127, 7.269929, 16.633224], [-2.842221, 4.86163, 16.603063], [2.848038, 6.589523, 17.657435], [-0.693322, 4.229055, 17.708098], [0.721979, 5.96163, 18.724517], [1.442316, 8.314686, 18.733262], [-1.419181, 5.315777, 19.788296], [-0.706815, 2.941443, 19.782759], [0.718662, 9.375253, 20.822955], [1.430253, 7.016612, 20.829179], [-1.420484, 3.223762, 0.556952], [-0.710818, 0.866274, 0.563378], [0.716028, 7.290391, 1.597378], [1.431895, 4.928724, 1.596295], [-1.427002, 1.923919, 2.660485], [-0.705815, 4.279571, 2.66], [0.707106, 6.00813, 3.687668], [-2.840081, 3.652683, 3.689058], [2.870619, 5.362912, 4.779369], [-0.720719, 3.006559, 4.78129], [-0.767655, 5.553152, 15.607221], [-1.374075, 3.229093, 15.620913], [0.766584, 8.618849, 14.426452], [1.476502, 6.111385, 14.429456], [-1.37502, 3.261921, 13.231975], [3.654164, 5.591569, 13.225299], [0.710536, 7.291088, 12.227948], [-2.842888, 4.881367, 12.255852], [2.84325, 6.610669, 11.189782], [-0.690711, 4.249216, 11.1382], [0.710987, 6.000303, 10.13901], [-2.829871, 3.634601, 10.132376], [2.871891, 5.359325, 9.038391], [-0.72001, 2.983923, 9.040904], [-3.556982, 4.656599, 8.073275], [1.42206, 7.014104, 8.060812], [-1.448375, 4.082207, 6.912668], [-0.685155, 1.722675, 6.908102], [1.423939, 7.035863, 5.753206], [0.726746, 4.678992, 5.760705]]}}, {"cell": "(11-22) twin boundary with one Ta", "site": "in place of one Co, 0.2 Å from site 1, with like sites only 2.31 Å apart, 11 neighbours at 2.42–2.66 Å and the next at 3.07, -0.4 µB", "energy_from_the_grain_eV": -0.174, "dft_version": "0.2.0", "k_mesh": [5, 5, 2], "energy_eV": -415332.03984121594, "stress_GPa": [[-0.3202, 0.0278, 0.0574], [0.0278, -1.3533, 0.3009], [0.0574, 0.3009, -1.8813]], "total_site_moment_bohr_magnetons": 148.3, "start_made_by": "relaxation in the learned potential PET-OMat", "start_angstrom": {"symbols": ["Co", "Co", "Co", "Co", "Co", "Co", "Co", "Co", "Co", "Co", "Co", "Co", "Co", "Co", "Co", "Co", "Co", "Co", "Co", "Co", "Co", "Co", "Co", "Co", "Co", "Co", "Co", "Co", "Co", "Co", "Co", "Co", "Co", "Co", "Co", "Co", "Co", "Co", "Co", "Co", "Co", "Co", "Co", "Co", "Co", "Co", "Co", "Co", "Co", "Co", "Co", "Co", "Co", "Co", "Co", "Co", "Co", "Co", "Co", "Co", "Co", "Co", "Co", "Co", "Co", "Co", "Co", "Co", "Co", "Co", "Co", "Co", "Co", "Co", "Co", "Ta", "Co", "Co", "Co", "Co"], "cell": [[4.280244, 4.716176, 0.0], [-4.280244, 4.716176, 0.0], [0.0, 0.786029, 21.322806]], "positions": [[0.728734, 2.541988, 16.578832], [1.418578, 4.900819, 16.575909], [-1.428989, 6.61411, 17.668111], [-0.698459, 8.973648, 17.66572], [-3.559502, 5.976902, 18.695702], [1.437006, 3.620367, 18.693263], [2.865085, 5.329452, 19.760445], [-0.701336, 7.689314, 19.756928], [0.729434, 4.675196, 20.797329], [-2.842134, 7.038233, 20.795253], [2.874644, 3.23777, 0.53204], [-0.698368, 5.598993, 0.530776], [0.733952, 2.586199, 1.578557], [-2.834721, 4.953415, 1.566108], [-1.406427, 6.660192, 2.637746], [3.592597, 4.299526, 2.633829], [0.738929, 1.305685, 3.684177], [1.466623, 3.670256, 3.671419], [-1.3897, 5.369553, 4.745684], [-0.692015, 7.725052, 4.770061], [3.561081, 5.590099, 15.592638], [-1.418212, 7.946177, 15.593646], [0.688154, 3.80832, 14.445797], [-2.832419, 6.169206, 14.446725], [-1.41971, 7.913176, 13.287809], [-0.728413, 5.556155, 13.287954], [0.716335, 2.515127, 12.317487], [1.412027, 4.870983, 12.32467], [-1.440011, 6.580649, 11.208603], [-0.706981, 8.946786, 11.220016], [0.709626, 1.258628, 10.210237], [1.428327, 3.61495, 10.210805], [-1.392189, 5.305614, 9.066587], [-0.778557, 7.697578, 9.116124], [0.706021, 4.526882, 8.095352], [1.446052, 2.270922, 8.103697], [2.874967, 4.074696, 6.944975], [-0.766913, 6.383828, 6.883372], [1.435659, 2.365812, 5.760291], [-3.493661, 4.659273, 5.795327], [0.729209, 7.258271, 16.577874], [-2.861766, 4.900644, 16.575845], [2.850979, 6.614078, 17.668045], [-0.698868, 4.257049, 17.665008], [0.720586, 5.97605, 18.695292], [1.436814, 8.336612, 18.693226], [-1.415258, 5.329893, 19.760214], [-0.702009, 2.973025, 19.756878], [0.730555, 9.394253, 20.797288], [1.438244, 7.035866, 20.792948], [-1.407366, 3.237895, 0.533994], [-0.698986, 0.885368, 0.532198], [0.735514, 7.301878, 1.566144], [1.451318, 4.942185, 1.561308], [-1.40351, 1.93516, 2.647594], [-0.689955, 4.294154, 2.625405], [0.720101, 5.999188, 3.631935], [-2.825688, 3.681691, 3.639364], [2.929067, 5.347608, 4.764757], [-0.674971, 3.035046, 4.753237], [-0.719425, 5.590243, 15.592485], [-1.41882, 3.229508, 15.591423], [0.687988, 8.52704, 14.444196], [1.444637, 6.168949, 14.444484], [-1.421862, 3.197608, 13.285651], [3.548262, 5.564769, 13.289621], [0.72081, 7.231227, 12.316255], [-2.873049, 4.876761, 12.321429], [2.830157, 6.587272, 11.190807], [-0.719101, 4.221282, 11.208034], [0.688577, 5.941065, 10.227501], [-2.852636, 3.633755, 10.218792], [2.880592, 5.292867, 9.104795], [-0.708054, 2.942401, 9.104126], [-3.567201, 4.721049, 8.123174], [1.354883, 6.984529, 7.986293], [-1.394163, 4.070684, 6.877243], [-0.617577, 1.716106, 6.870971], [1.481779, 7.036839, 5.598845], [0.778124, 4.740886, 5.780345]]}, "relaxed_by_dft_angstrom": {"symbols": ["Co", "Co", "Co", "Co", "Co", "Co", "Co", "Co", "Co", "Co", "Co", "Co", "Co", "Co", "Co", "Co", "Co", "Co", "Co", "Co", "Co", "Co", "Co", "Co", "Co", "Co", "Co", "Co", "Co", "Co", "Co", "Co", "Co", "Co", "Co", "Co", "Co", "Co", "Co", "Co", "Co", "Co", "Co", "Co", "Co", "Co", "Co", "Co", "Co", "Co", "Co", "Co", "Co", "Co", "Co", "Co", "Co", "Co", "Co", "Co", "Co", "Co", "Co", "Co", "Co", "Co", "Co", "Co", "Co", "Co", "Co", "Co", "Co", "Co", "Co", "Ta", "Co", "Co", "Co", "Co"], "cell": [[4.280244, 4.716176, 0.0], [-4.280244, 4.716176, 0.0], [0.0, 0.786029, 21.322806]], "positions": [[0.719951, 2.538017, 16.579072], [1.412038, 4.897555, 16.575143], [-1.441804, 6.611204, 17.665074], [-0.700808, 8.978338, 17.667117], [-3.573361, 5.991276, 18.69756], [1.437696, 3.637366, 18.696039], [2.852799, 5.342729, 19.764935], [-0.705175, 7.70155, 19.753598], [0.711265, 4.684311, 20.793426], [-2.847521, 7.056034, 20.793149], [2.859206, 3.256464, 0.520815], [-0.700654, 5.630796, 0.529719], [0.715421, 2.620528, 1.583579], [-2.839811, 5.00134, 1.564927], [-1.421121, 6.702714, 2.617801], [3.584876, 4.339127, 2.623215], [0.73211, 1.351131, 3.692704], [1.473549, 3.720483, 3.668238], [-1.417842, 5.397654, 4.701525], [-0.692536, 7.742529, 4.779933], [3.558844, 5.598296, 15.595076], [-1.425584, 7.956811, 15.605523], [0.68303, 3.782748, 14.453287], [-2.826916, 6.148458, 14.451806], [-1.41226, 7.879755, 13.296541], [-0.719077, 5.544746, 13.28087], [0.737257, 2.492316, 12.323757], [1.417586, 4.844299, 12.350017], [-1.413814, 6.563247, 11.196868], [-0.701415, 8.924115, 11.236737], [0.736147, 1.205816, 10.23643], [1.421577, 3.582294, 10.223613], [-1.317577, 5.250804, 9.071832], [-0.772579, 7.674738, 9.11181], [0.756112, 4.408958, 8.050937], [1.46527, 2.192722, 8.131967], [2.929965, 4.066116, 6.932626], [-0.837514, 6.332668, 6.852741], [1.398553, 2.49768, 5.795037], [-3.454994, 4.699305, 5.814366], [0.720211, 7.25438, 16.580626], [-2.868458, 4.897494, 16.576187], [2.837143, 6.610748, 17.66934], [-0.700237, 4.260336, 17.667907], [0.706374, 5.986608, 18.695718], [1.434904, 8.35534, 18.69866], [-1.428036, 5.345032, 19.761022], [-0.7067, 2.986423, 19.754151], [0.716399, 9.4089, 20.796415], [1.431795, 7.048642, 20.784026], [-1.425384, 3.252231, 0.524826], [-0.702926, 0.922563, 0.530064], [0.726416, 7.331331, 1.558487], [1.45226, 4.974368, 1.55278], [-1.422228, 1.96538, 2.656947], [-0.700418, 4.323572, 2.602538], [0.700168, 6.013846, 3.611667], [-2.850431, 3.731391, 3.626986], [2.941862, 5.362025, 4.776293], [-0.678381, 3.094484, 4.720719], [-0.721393, 5.593801, 15.593163], [-1.429051, 3.237056, 15.608333], [0.680606, 8.501551, 14.448084], [1.449965, 6.149812, 14.450794], [-1.406651, 3.165418, 13.303654], [3.564373, 5.546239, 13.285921], [0.738958, 7.217459, 12.323407], [-2.856918, 4.844158, 12.332718], [2.841513, 6.559713, 11.197991], [-0.717199, 4.18751, 11.22212], [0.722795, 5.890256, 10.251869], [-2.85396, 3.597595, 10.203033], [2.88714, 5.249671, 9.12049], [-0.707092, 2.87566, 9.122159], [-3.531523, 4.694967, 8.146948], [1.330915, 6.885477, 7.960128], [-1.378688, 4.028355, 6.886613], [-0.614575, 1.715301, 6.8775], [1.500563, 7.08508, 5.552839], [0.758043, 4.835072, 5.752489]]}}, {"cell": "(11-22) twin boundary with one Ta", "site": "in place of one Co, 0.1 Å from site 2, with like sites only 2.46 Å apart, 12 neighbours at 2.50–2.69 Å and the next at 3.40, -0.4 µB", "energy_from_the_grain_eV": -0.169, "dft_version": "0.2.0", "k_mesh": [5, 5, 2], "energy_eV": -415331.99980931234, "stress_GPa": [[-0.1124, 0.0538, -0.0263], [0.0538, -1.7547, 0.1367], [-0.0263, 0.1367, -2.6748]], "total_site_moment_bohr_magnetons": 148.88, "start_made_by": "relaxation in the learned potential PET-OMat", "start_angstrom": {"symbols": ["Co", "Co", "Co", "Co", "Co", "Co", "Co", "Co", "Co", "Co", "Co", "Co", "Co", "Co", "Co", "Co", "Co", "Co", "Co", "Ta", "Co", "Co", "Co", "Co", "Co", "Co", "Co", "Co", "Co", "Co", "Co", "Co", "Co", "Co", "Co", "Co", "Co", "Co", "Co", "Co", "Co", "Co", "Co", "Co", "Co", "Co", "Co", "Co", "Co", "Co", "Co", "Co", "Co", "Co", "Co", "Co", "Co", "Co", "Co", "Co", "Co", "Co", "Co", "Co", "Co", "Co", "Co", "Co", "Co", "Co", "Co", "Co", "Co", "Co", "Co", "Co", "Co", "Co", "Co", "Co"], "cell": [[4.280244, 4.716176, 0.0], [-4.280244, 4.716176, 0.0], [0.0, 0.786029, 21.322806]], "positions": [[0.731856, 2.537388, 16.563617], [1.421589, 4.896464, 16.562751], [-1.428525, 6.609736, 17.653895], [-0.697858, 8.969408, 17.651814], [-3.561084, 5.973084, 18.683324], [1.435962, 3.615477, 18.680045], [2.861003, 5.328576, 19.744125], [-0.705259, 7.687175, 19.741411], [0.726681, 4.670207, 20.783662], [-2.844025, 7.032123, 20.784068], [2.870076, 3.236975, 0.514959], [-0.698425, 5.592385, 0.504891], [0.726316, 2.583359, 1.561596], [-2.850563, 4.939208, 1.557081], [-1.429135, 6.630205, 2.578455], [3.580527, 4.33526, 2.590088], [0.743301, 1.299277, 3.69005], [1.40674, 3.670398, 3.645498], [-1.408198, 5.308796, 4.786504], [-0.711569, 7.72666, 4.795713], [3.565657, 5.583913, 15.579533], [-1.414136, 7.940172, 15.580076], [0.695842, 3.807868, 14.430184], [-2.826148, 6.165327, 14.429883], [-1.411723, 7.920127, 13.276272], [-0.719316, 5.563659, 13.276356], [0.731207, 2.515041, 12.303648], [1.419191, 4.874038, 12.302095], [-1.431733, 6.58689, 11.198769], [-0.698285, 8.944402, 11.201491], [0.707391, 1.244235, 10.19429], [1.441245, 3.605781, 10.1894], [-1.412071, 5.312037, 9.098514], [-0.72186, 7.683094, 9.091301], [0.726948, 4.618432, 8.103405], [1.428554, 2.259614, 8.124637], [2.813029, 4.096791, 7.001542], [-0.700437, 6.385605, 7.005395], [1.350354, 2.364512, 5.82342], [-3.476302, 4.750058, 5.829595], [0.731572, 7.25359, 16.563694], [-2.85885, 4.896488, 16.563028], [2.851898, 6.610491, 17.654574], [-0.697044, 4.253234, 17.651262], [0.719547, 5.973372, 18.682734], [1.435503, 8.332281, 18.680119], [-1.419199, 5.325463, 19.743868], [-0.704648, 2.972831, 19.742334], [0.724896, 9.388418, 20.787527], [1.431513, 7.03904, 20.7845], [-1.415196, 3.240235, 0.524549], [-0.706759, 0.889348, 0.508856], [0.722492, 7.303843, 1.585302], [1.444651, 4.943766, 1.545178], [-1.394871, 1.95035, 2.63088], [-0.694161, 4.319209, 2.627944], [0.771627, 5.98635, 3.640136], [-2.789021, 3.673815, 3.650345], [2.890959, 5.43908, 4.775236], [-0.692939, 3.0245, 4.768936], [-0.714983, 5.583868, 15.579147], [-1.414319, 3.224069, 15.581006], [0.695445, 8.523097, 14.43037], [1.454956, 6.164819, 14.429741], [-1.410831, 3.203275, 13.278266], [3.561659, 5.56227, 13.276322], [0.729624, 7.230679, 12.303615], [-2.859366, 4.872023, 12.303115], [2.847264, 6.588402, 11.203276], [-0.697518, 4.226943, 11.202168], [0.706232, 5.959032, 10.185407], [-2.838759, 3.597855, 10.192997], [2.872312, 5.331223, 9.099312], [-0.721996, 2.963607, 9.089213], [-3.550907, 4.619135, 8.116218], [1.416743, 6.984395, 8.099087], [-1.409655, 4.04921, 6.947915], [-0.683505, 1.688739, 6.955121], [1.493669, 7.044511, 5.80514], [0.758199, 4.735685, 5.763202]]}, "relaxed_by_dft_angstrom": {"symbols": ["Co", "Co", "Co", "Co", "Co", "Co", "Co", "Co", "Co", "Co", "Co", "Co", "Co", "Co", "Co", "Co", "Co", "Co", "Co", "Ta", "Co", "Co", "Co", "Co", "Co", "Co", "Co", "Co", "Co", "Co", "Co", "Co", "Co", "Co", "Co", "Co", "Co", "Co", "Co", "Co", "Co", "Co", "Co", "Co", "Co", "Co", "Co", "Co", "Co", "Co", "Co", "Co", "Co", "Co", "Co", "Co", "Co", "Co", "Co", "Co", "Co", "Co", "Co", "Co", "Co", "Co", "Co", "Co", "Co", "Co", "Co", "Co", "Co", "Co", "Co", "Co", "Co", "Co", "Co", "Co"], "cell": [[4.280244, 4.716176, 0.0], [-4.280244, 4.716176, 0.0], [0.0, 0.786029, 21.322806]], "positions": [[0.74056, 2.640135, 16.576966], [1.403287, 5.004179, 16.580328], [-1.424746, 6.716803, 17.648701], [-0.704621, 9.083962, 17.655371], [-3.567497, 6.09673, 18.693729], [1.438702, 3.726925, 18.678581], [2.855155, 5.450068, 19.74969], [-0.710908, 7.803236, 19.738685], [0.721445, 4.773751, 20.77114], [-2.843664, 7.151083, 20.785188], [2.867326, 3.361731, 0.509964], [-0.693338, 5.707086, 0.487292], [0.725358, 2.729616, 1.569455], [-2.85478, 5.065585, 1.544665], [-1.422323, 6.744859, 2.552738], [3.568332, 4.468137, 2.587566], [0.784551, 1.401532, 3.683497], [1.378457, 3.786915, 3.641801], [-1.364989, 5.378992, 4.76788], [-0.750595, 7.803529, 4.762573], [3.554443, 5.745305, 15.564168], [-1.411182, 8.10847, 15.572072], [0.710754, 3.743314, 14.427367], [-2.846552, 6.100765, 14.42739], [-1.390625, 7.669586, 13.2943], [-0.733785, 5.325003, 13.277059], [0.738183, 2.33436, 12.306032], [1.417109, 4.693705, 12.304158], [-1.41857, 6.382776, 11.203334], [-0.707984, 8.739021, 11.215643], [0.731857, 1.028866, 10.204739], [1.417227, 3.399706, 10.197788], [-1.381584, 5.106917, 9.112014], [-0.740229, 7.477647, 9.114834], [0.781307, 4.349149, 8.085593], [1.377324, 1.990723, 8.116728], [2.896976, 3.980492, 7.021985], [-0.789958, 6.288774, 6.982779], [1.25174, 2.568377, 5.8846], [-3.410269, 4.942203, 5.854852], [0.738882, 7.355188, 16.57755], [-2.875748, 5.002257, 16.580395], [2.855823, 6.718666, 17.651631], [-0.703845, 4.366333, 17.65389], [0.712291, 6.096824, 18.694638], [1.43784, 8.444175, 18.678357], [-1.425211, 5.444847, 19.746195], [-0.709182, 3.090399, 19.739633], [0.720194, 9.492806, 20.773897], [1.433902, 7.157847, 20.78331], [-1.4203, 3.358182, 0.517014], [-0.700915, 1.002654, 0.497797], [0.717836, 7.447273, 1.595553], [1.442748, 5.075065, 1.533147], [-1.386775, 2.070948, 2.612124], [-0.704029, 4.449231, 2.600957], [0.788703, 6.093378, 3.632495], [-2.80446, 3.777855, 3.638937], [2.925301, 5.534669, 4.766829], [-0.715741, 3.100947, 4.727517], [-0.726819, 5.744423, 15.560287], [-1.409741, 3.38966, 15.57214], [0.711496, 8.455312, 14.429589], [1.43806, 6.097389, 14.425831], [-1.387873, 2.956715, 13.293569], [3.544709, 5.316821, 13.283722], [0.737248, 7.052305, 12.30819], [-2.858497, 4.692146, 12.313183], [2.863127, 6.388159, 11.215611], [-0.711164, 4.024991, 11.207037], [0.734607, 5.754884, 10.196811], [-2.863211, 3.393551, 10.197075], [2.896832, 5.117345, 9.139448], [-0.747165, 2.752929, 9.111513], [-3.487379, 4.339476, 8.083511], [1.357207, 6.701188, 8.068064], [-1.30819, 3.941254, 6.939147], [-0.768376, 1.574584, 6.96776], [1.449199, 7.249168, 5.807127], [0.83977, 4.940441, 5.790268]]}}, {"cell": "clean (10-13) twin boundary", "dft_version": "0.2.0", "k_mesh": [5, 4, 2], "energy_eV": -492624.10364061885, "stress_GPa": [[1.2645, -0.041, 0.0491], [-0.041, -0.2056, 0.6245], [0.0491, 0.6245, -1.3736]], "total_site_moment_bohr_magnetons": 182.85, "start_made_by": "relaxation in the learned potential PET-OMat", "start_angstrom": {"symbols": ["Co", "Co", "Co", "Co", "Co", "Co", "Co", "Co", "Co", "Co", "Co", "Co", "Co", "Co", "Co", "Co", "Co", "Co", "Co", "Co", "Co", "Co", "Co", "Co", "Co", "Co", "Co", "Co", "Co", "Co", "Co", "Co", "Co", "Co", "Co", "Co", "Co", "Co", "Co", "Co", "Co", "Co", "Co", "Co", "Co", "Co", "Co", "Co", "Co", "Co", "Co", "Co", "Co", "Co", "Co", "Co", "Co", "Co", "Co", "Co", "Co", "Co", "Co", "Co", "Co", "Co", "Co", "Co", "Co", "Co", "Co", "Co", "Co", "Co", "Co", "Co", "Co", "Co", "Co", "Co", "Co", "Co", "Co", "Co", "Co", "Co", "Co", "Co", "Co", "Co", "Co", "Co", "Co", "Co", "Co", "Co"], "cell": [[7.4136, -0.0, -0.0], [-1.2356, 7.573413, -0.0], [-1.215007, 3.408036, 18.323157]], "positions": [[-0.071308, 6.622977, 14.481164], [2.400143, 10.134631, 14.23582], [1.165683, 8.470798, 15.61734], [-0.070311, 4.372035, 15.399248], [2.402095, 10.296046, 16.721732], [1.16606, 6.199172, 16.549107], [-0.068477, 4.54036, 17.865821], [-0.068237, 8.03134, 17.679883], [2.383431, 2.960263, 0.669732], [2.383671, 6.451243, 0.483794], [1.149134, 4.792431, 1.800508], [-0.086902, 0.695556, 1.627882], [2.385504, 6.619567, 2.950367], [1.149511, 2.520805, 2.732275], [-0.084949, 0.856972, 4.113794], [2.386501, 4.368625, 3.86845], [3.635179, 8.303129, 13.210129], [1.162331, 4.779273, 13.293184], [-0.075213, 2.949952, 12.064503], [-0.074289, 6.498415, 12.054003], [1.15883, 4.775444, 10.830948], [1.159183, 8.288173, 10.879035], [2.392717, 6.615387, 9.615849], [1.15929, 2.550564, 9.904503], [1.155904, 8.441039, 8.445111], [-0.077523, 4.376215, 8.733765], [1.156011, 2.70343, 7.470579], [1.156364, 6.216159, 7.518666], [2.389483, 4.493188, 6.295611], [2.390407, 8.041651, 6.285111], [1.152863, 6.21233, 5.05643], [1.151215, 2.688474, 5.139485], [2.399892, 6.622977, 14.481164], [4.871343, 10.134631, 14.23582], [3.636883, 8.470798, 15.61734], [2.400889, 4.372035, 15.399248], [4.873295, 10.296046, 16.721732], [3.63726, 6.199172, 16.549107], [2.402723, 4.54036, 17.865821], [2.402963, 8.03134, 17.679883], [4.854631, 2.960263, 0.669732], [4.854871, 6.451243, 0.483794], [3.620334, 4.792431, 1.800508], [2.384298, 0.695556, 1.627882], [4.856704, 6.619567, 2.950367], [3.620711, 2.520805, 2.732275], [2.386251, 0.856972, 4.113794], [4.857701, 4.368625, 3.86845], [-1.307221, 8.303129, 13.210129], [3.633531, 4.779273, 13.293184], [2.395987, 2.949952, 12.064503], [2.396911, 6.498415, 12.054003], [3.63003, 4.775444, 10.830948], [3.630383, 8.288173, 10.879035], [4.863917, 6.615387, 9.615849], [3.63049, 2.550564, 9.904503], [3.627104, 8.441039, 8.445111], [2.393677, 4.376215, 8.733765], [3.627211, 2.70343, 7.470579], [3.627564, 6.216159, 7.518666], [4.860683, 4.493188, 6.295611], [4.861607, 8.041651, 6.285111], [3.624063, 6.21233, 5.05643], [3.622415, 2.688474, 5.139485], [4.871092, 6.622977, 14.481164], [-0.071057, 10.134631, 14.23582], [-1.305517, 8.470798, 15.61734], [4.872089, 4.372035, 15.399248], [-0.069105, 10.296046, 16.721732], [-1.30514, 6.199172, 16.549107], [4.873923, 4.54036, 17.865821], [4.874163, 8.03134, 17.679883], [-0.087769, 2.960263, 0.669732], [-0.087529, 6.451243, 0.483794], [6.091534, 4.792431, 1.800508], [4.855498, 0.695556, 1.627882], [-0.085696, 6.619567, 2.950367], [6.091911, 2.520805, 2.732275], [4.857451, 0.856972, 4.113794], [-0.084699, 4.368625, 3.86845], [1.163979, 8.303129, 13.210129], [6.104731, 4.779273, 13.293184], [4.867187, 2.949952, 12.064503], [4.868111, 6.498415, 12.054003], [6.10123, 4.775444, 10.830948], [-1.312017, 8.288173, 10.879035], [-0.078483, 6.615387, 9.615849], [6.10169, 2.550564, 9.904503], [-1.315296, 8.441039, 8.445111], [4.864877, 4.376215, 8.733765], [6.098411, 2.70343, 7.470579], [6.098764, 6.216159, 7.518666], [-0.081717, 4.493188, 6.295611], [-0.080793, 8.041651, 6.285111], [6.095263, 6.21233, 5.05643], [6.093615, 2.688474, 5.139485]]}, "relaxed_by_dft_angstrom": {"symbols": ["Co", "Co", "Co", "Co", "Co", "Co", "Co", "Co", "Co", "Co", "Co", "Co", "Co", "Co", "Co", "Co", "Co", "Co", "Co", "Co", "Co", "Co", "Co", "Co", "Co", "Co", "Co", "Co", "Co", "Co", "Co", "Co", "Co", "Co", "Co", "Co", "Co", "Co", "Co", "Co", "Co", "Co", "Co", "Co", "Co", "Co", "Co", "Co", "Co", "Co", "Co", "Co", "Co", "Co", "Co", "Co", "Co", "Co", "Co", "Co", "Co", "Co", "Co", "Co", "Co", "Co", "Co", "Co", "Co", "Co", "Co", "Co", "Co", "Co", "Co", "Co", "Co", "Co", "Co", "Co", "Co", "Co", "Co", "Co", "Co", "Co", "Co", "Co", "Co", "Co", "Co", "Co", "Co", "Co", "Co", "Co"], "cell": [[7.4136, 0.0, 0.0], [-1.2356, 7.573413, 0.0], [-1.215007, 3.408036, 18.323157]], "positions": [[-0.06932, 6.64885, 14.47396], [2.400984, 10.188951, 14.239893], [1.166637, 8.493924, 15.610114], [-0.069882, 4.396785, 15.414468], [2.402877, 10.306472, 16.720107], [1.166482, 6.215333, 16.553379], [-0.067511, 4.54457, 17.866509], [-0.068581, 8.035026, 17.674411], [2.383775, 2.956576, 0.675203], [2.382705, 6.447033, 0.483105], [1.148712, 4.776269, 1.796236], [-0.087683, 0.68513, 1.629508], [2.385076, 6.594818, 2.935146], [1.148557, 2.497679, 2.739501], [-0.08579, 0.802652, 4.109722], [2.384514, 4.342753, 3.875654], [3.637808, 8.35349, 13.205769], [1.164238, 4.825351, 13.292336], [-0.073833, 2.960245, 12.063854], [-0.073758, 6.544958, 12.053278], [1.159217, 4.806254, 10.841246], [1.15712, 8.32475, 10.874947], [2.392562, 6.612077, 9.636264], [1.158405, 2.586865, 9.895426], [1.156789, 8.404738, 8.454189], [-0.077368, 4.379525, 8.713351], [1.158074, 2.666853, 7.474667], [1.155977, 6.185349, 7.508368], [2.388952, 4.446644, 6.296336], [2.389027, 8.031358, 6.285761], [1.150956, 6.166251, 5.057279], [1.148586, 2.638112, 5.143846], [2.40188, 6.64885, 14.47396], [4.872184, 10.188951, 14.239893], [3.637837, 8.493924, 15.610114], [2.401318, 4.396785, 15.414468], [4.874077, 10.306472, 16.720107], [3.637682, 6.215333, 16.553379], [2.403689, 4.54457, 17.866509], [2.402619, 8.035026, 17.674411], [4.854975, 2.956576, 0.675203], [4.853905, 6.447033, 0.483105], [3.619912, 4.776269, 1.796236], [2.383517, 0.68513, 1.629508], [4.856276, 6.594818, 2.935146], [3.619757, 2.497679, 2.739501], [2.38541, 0.802652, 4.109722], [4.855714, 4.342753, 3.875654], [-1.304592, 8.35349, 13.205769], [3.635438, 4.825351, 13.292336], [2.397367, 2.960245, 12.063854], [2.397442, 6.544958, 12.053278], [3.630417, 4.806254, 10.841246], [3.62832, 8.32475, 10.874947], [4.863762, 6.612077, 9.636264], [3.629605, 2.586865, 9.895426], [3.627989, 8.404738, 8.454189], [2.393832, 4.379525, 8.713351], [3.629274, 2.666853, 7.474667], [3.627177, 6.185349, 7.508368], [4.860152, 4.446644, 6.296336], [4.860227, 8.031358, 6.285761], [3.622156, 6.166251, 5.057279], [3.619786, 2.638112, 5.143846], [4.87308, 6.64885, 14.47396], [-0.070216, 10.188951, 14.239893], [-1.304563, 8.493924, 15.610114], [4.872518, 4.396785, 15.414468], [-0.068323, 10.306472, 16.720107], [-1.304718, 6.215333, 16.553379], [4.874889, 4.54457, 17.866509], [4.873819, 8.035026, 17.674411], [-0.087425, 2.956576, 0.675203], [-0.088495, 6.447033, 0.483105], [6.091112, 4.776269, 1.796236], [4.854717, 0.68513, 1.629508], [-0.086124, 6.594818, 2.935146], [6.090957, 2.497679, 2.739501], [4.85661, 0.802652, 4.109722], [-0.086686, 4.342753, 3.875654], [1.166608, 8.35349, 13.205769], [6.106638, 4.825351, 13.292336], [4.868567, 2.960245, 12.063854], [4.868642, 6.544958, 12.053278], [6.101617, 4.806254, 10.841246], [-1.31408, 8.32475, 10.874947], [-0.078638, 6.612077, 9.636264], [6.100805, 2.586865, 9.895426], [-1.314411, 8.404738, 8.454189], [4.865032, 4.379525, 8.713351], [6.100474, 2.666853, 7.474667], [6.098377, 6.185349, 7.508368], [-0.082248, 4.446644, 6.296336], [-0.082173, 8.031358, 6.285761], [6.093356, 6.166251, 5.057279], [6.090986, 2.638112, 5.143846]]}}, {"cell": "(10-13) twin boundary with one Ta", "site": "in place of one Co, 0.1 Å from site 4, with like sites only 2.47 Å apart, 12 neighbours at 2.53–2.66 Å and the next at 3.39, -0.4 µB", "energy_from_the_grain_eV": -0.397, "dft_version": "0.2.0", "k_mesh": [5, 4, 2], "energy_eV": -497436.8413783412, "stress_GPa": [[-0.132, -0.0228, 0.0277], [-0.0228, -1.1694, 0.6871], [0.0277, 0.6871, -2.7291]], "total_site_moment_bohr_magnetons": 178.26, "start_made_by": "relaxation in the learned potential PET-OMat", "start_angstrom": {"symbols": ["Co", "Co", "Co", "Co", "Co", "Co", "Co", "Co", "Co", "Co", "Co", "Co", "Co", "Co", "Co", "Co", "Co", "Co", "Co", "Co", "Co", "Co", "Co", "Co", "Co", "Co", "Co", "Co", "Co", "Ta", "Co", "Co", "Co", "Co", "Co", "Co", "Co", "Co", "Co", "Co", "Co", "Co", "Co", "Co", "Co", "Co", "Co", "Co", "Co", "Co", "Co", "Co", "Co", "Co", "Co", "Co", "Co", "Co", "Co", "Co", "Co", "Co", "Co", "Co", "Co", "Co", "Co", "Co", "Co", "Co", "Co", "Co", "Co", "Co", "Co", "Co", "Co", "Co", "Co", "Co", "Co", "Co", "Co", "Co", "Co", "Co", "Co", "Co", "Co", "Co", "Co", "Co", "Co", "Co", "Co", "Co"], "cell": [[7.4136, 0.0, 0.0], [-1.2356, 7.573413, 0.0], [-1.215007, 3.408036, 18.323157]], "positions": [[-0.066067, 6.655336, 14.482476], [2.40405, 10.194761, 14.249974], [1.169193, 8.49961, 15.619236], [-0.067084, 4.402044, 15.419914], [2.40438, 10.311944, 16.72386], [1.168695, 6.220556, 16.555496], [-0.067263, 4.549835, 17.862699], [-0.067465, 8.039659, 17.673544], [2.383265, 2.962417, 0.670728], [2.383447, 6.449754, 0.481571], [1.146286, 4.782879, 1.789037], [-0.08464, 0.689599, 1.626029], [2.385253, 6.602413, 2.940175], [1.143331, 2.508891, 2.731172], [-0.083945, 0.793464, 4.108707], [2.367024, 4.357028, 3.856312], [3.642418, 8.357248, 13.227819], [1.166233, 4.830813, 13.304145], [-0.072358, 2.965078, 12.079064], [-0.073278, 6.54946, 12.068678], [1.157633, 4.81413, 10.857198], [1.15275, 8.329838, 10.908525], [2.392116, 6.624649, 9.642712], [1.152817, 2.596816, 9.913334], [1.130598, 8.425057, 8.531777], [-0.079488, 4.363096, 8.718278], [1.176848, 2.648834, 7.473426], [1.133073, 6.159718, 7.542566], [2.383889, 4.473504, 6.301291], [2.389505, 8.128677, 6.292127], [1.128063, 6.139264, 5.033226], [1.166576, 2.616399, 5.154381], [2.405515, 6.652637, 14.48355], [4.87518, 10.194057, 14.248299], [3.639429, 8.499431, 15.619588], [2.403639, 4.401271, 15.419111], [4.876133, 10.311331, 16.720455], [3.640942, 6.219991, 16.555636], [2.404864, 4.551264, 17.86094], [2.404437, 8.03859, 17.675648], [4.857132, 2.963024, 0.670041], [4.856913, 6.449746, 0.478056], [3.619459, 4.783756, 1.79088], [2.384735, 0.687029, 1.609488], [4.859901, 6.598195, 2.920127], [3.620768, 2.499633, 2.727029], [2.360952, 0.818839, 4.041104], [4.874504, 4.353377, 3.854588], [-1.299775, 8.359627, 13.211489], [3.637972, 4.830612, 13.303409], [2.397155, 2.967741, 12.078157], [2.39842, 6.547102, 12.065699], [3.630268, 4.814792, 10.855728], [3.624305, 8.331531, 10.912608], [4.865197, 6.617727, 9.659176], [3.628865, 2.58815, 9.911502], [3.65348, 8.425855, 8.532319], [2.377067, 4.395034, 8.742316], [3.627153, 2.762882, 7.528254], [3.646052, 6.157314, 7.54403], [4.868528, 4.44246, 6.300349], [4.910571, 7.989008, 6.289797], [3.641391, 6.136465, 5.031322], [3.615685, 2.739106, 5.094989], [4.877611, 6.65482, 14.482918], [-0.067168, 10.193889, 14.248502], [-1.302097, 8.500016, 15.613053], [4.874739, 4.401972, 15.419925], [-0.066423, 10.311466, 16.722503], [-1.301694, 6.221124, 16.554275], [4.879087, 4.549308, 17.863396], [4.876854, 8.038805, 17.671928], [-0.085878, 2.959994, 0.668776], [-0.088515, 6.451826, 0.477398], [6.094834, 4.777428, 1.785334], [4.854279, 0.687703, 1.606621], [-0.089101, 6.587901, 2.924146], [6.097554, 2.503134, 2.728612], [4.880327, 0.81803, 4.040322], [-0.089569, 4.325435, 3.879669], [1.173624, 8.358091, 13.225806], [6.109298, 4.830874, 13.30559], [4.869941, 2.967969, 12.078799], [4.871035, 6.548366, 12.068043], [6.104616, 4.808561, 10.860951], [-1.313583, 8.328774, 10.883595], [-0.081859, 6.605177, 9.655992], [6.105297, 2.590692, 9.916044], [-1.312142, 8.395066, 8.4603], [4.884578, 4.390369, 8.742703], [6.085197, 2.642117, 7.474592], [6.101167, 6.168048, 7.525385], [-0.085022, 4.429441, 6.2995], [-0.131726, 7.995471, 6.288781], [6.096185, 6.149664, 5.048988], [6.070603, 2.609106, 5.152672]]}, "relaxed_by_dft_angstrom": {"symbols": ["Co", "Co", "Co", "Co", "Co", "Co", "Co", "Co", "Co", "Co", "Co", "Co", "Co", "Co", "Co", "Co", "Co", "Co", "Co", "Co", "Co", "Co", "Co", "Co", "Co", "Co", "Co", "Co", "Co", "Ta", "Co", "Co", "Co", "Co", "Co", "Co", "Co", "Co", "Co", "Co", "Co", "Co", "Co", "Co", "Co", "Co", "Co", "Co", "Co", "Co", "Co", "Co", "Co", "Co", "Co", "Co", "Co", "Co", "Co", "Co", "Co", "Co", "Co", "Co", "Co", "Co", "Co", "Co", "Co", "Co", "Co", "Co", "Co", "Co", "Co", "Co", "Co", "Co", "Co", "Co", "Co", "Co", "Co", "Co", "Co", "Co", "Co", "Co", "Co", "Co", "Co", "Co", "Co", "Co", "Co", "Co"], "cell": [[7.4136, 0.0, 0.0], [-1.2356, 7.573413, 0.0], [-1.215007, 3.408036, 18.323157]], "positions": [[-0.065884, 6.648427, 14.483323], [2.404439, 10.189045, 14.250387], [1.169286, 8.495594, 15.620462], [-0.066799, 4.398175, 15.420329], [2.404489, 10.310304, 16.724136], [1.167867, 6.217096, 16.557984], [-0.067947, 4.549164, 17.859798], [-0.067863, 8.038604, 17.67467], [2.383114, 2.96211, 0.670879], [2.383669, 6.447357, 0.485496], [1.146737, 4.786149, 1.783722], [-0.084533, 0.691083, 1.631504], [2.3879, 6.616398, 2.940863], [1.1425, 2.512788, 2.73], [-0.083466, 0.7988, 4.112474], [2.365733, 4.363402, 3.84922], [3.641853, 8.346874, 13.237495], [1.166836, 4.820096, 13.299099], [-0.072409, 2.954429, 12.080445], [-0.074682, 6.54214, 12.072338], [1.157519, 4.805302, 10.861099], [1.149346, 8.326286, 10.915834], [2.39402, 6.630184, 9.638318], [1.15029, 2.593949, 9.91526], [1.136111, 8.441825, 8.541492], [-0.08019, 4.361106, 8.718335], [1.183831, 2.652802, 7.474231], [1.124784, 6.16876, 7.537773], [2.376985, 4.504617, 6.30177], [2.391402, 8.121285, 6.288144], [1.121201, 6.15001, 5.038381], [1.178124, 2.620124, 5.153837], [2.405184, 6.644057, 14.482883], [4.876529, 10.187419, 14.248287], [3.638771, 8.494425, 15.621178], [2.403173, 4.397045, 15.4207], [4.876619, 10.310531, 16.714787], [3.64054, 6.215802, 16.558557], [2.405039, 4.553613, 17.855498], [2.404035, 8.03738, 17.6764], [4.857371, 2.963374, 0.669399], [4.858215, 6.448992, 0.478899], [3.619531, 4.788829, 1.790459], [2.382982, 0.687702, 1.604616], [4.859645, 6.603253, 2.915389], [3.62112, 2.49659, 2.731965], [2.362472, 0.835227, 4.034542], [4.878026, 4.357252, 3.851714], [-1.298105, 8.350816, 13.212518], [3.638388, 4.819701, 13.2998], [2.399165, 2.958812, 12.076305], [2.398436, 6.537013, 12.064111], [3.629228, 4.808178, 10.857773], [3.623615, 8.331224, 10.921447], [4.861176, 6.61802, 9.661476], [3.626403, 2.579718, 9.904756], [3.647173, 8.447069, 8.542808], [2.374886, 4.397835, 8.74833], [3.621729, 2.784937, 7.528993], [3.650805, 6.163932, 7.543333], [4.878356, 4.457727, 6.299766], [4.916283, 7.977593, 6.290172], [3.646238, 6.142311, 5.034053], [3.612395, 2.771352, 5.087737], [4.877669, 6.646162, 14.482462], [-0.068003, 10.187456, 14.249651], [-1.302321, 8.495078, 15.610773], [4.874139, 4.397644, 15.422394], [-0.066317, 10.31017, 16.720271], [-1.301854, 6.218794, 16.554784], [4.879677, 4.548367, 17.861154], [4.877423, 8.036761, 17.673052], [-0.085465, 2.959131, 0.66436], [-0.089554, 6.454458, 0.474155], [6.096229, 4.780318, 1.783474], [4.855866, 0.690187, 1.602718], [-0.089378, 6.58689, 2.922617], [6.099512, 2.505374, 2.729104], [4.878937, 0.83717, 4.035524], [-0.088137, 4.327708, 3.879855], [1.175634, 8.348463, 13.233312], [6.109872, 4.819536, 13.302018], [4.868846, 2.96138, 12.077762], [4.87149, 6.538915, 12.070435], [6.103443, 4.801455, 10.86205], [-1.315206, 8.319773, 10.87816], [-0.081319, 6.600528, 9.654954], [6.10448, 2.587731, 9.917304], [-1.312303, 8.398258, 8.455093], [4.884086, 4.390946, 8.744241], [6.082241, 2.647009, 7.47786], [6.103213, 6.167296, 7.527122], [-0.084696, 4.424273, 6.296901], [-0.138721, 7.985662, 6.28984], [6.098009, 6.152186, 5.04752], [6.067565, 2.613895, 5.151608]]}}, {"cell": "(10-13) twin boundary with one Ta", "site": "in place of one Co, 0.1 Å from site 7, with like sites only 2.45 Å apart, 12 neighbours at 2.49–2.62 Å and the next at 3.38, -0.4 µB", "energy_from_the_grain_eV": -0.121, "dft_version": "0.2.0", "k_mesh": [5, 4, 2], "energy_eV": -497436.5558270689, "stress_GPa": [[-0.1798, -0.0223, 0.0123], [-0.0223, -1.6081, 0.6837], [0.0123, 0.6837, -3.0142]], "total_site_moment_bohr_magnetons": 178.38, "start_made_by": "relaxation in the learned potential PET-OMat", "start_angstrom": {"symbols": ["Co", "Co", "Co", "Co", "Co", "Co", "Co", "Co", "Co", "Co", "Co", "Co", "Co", "Co", "Co", "Co", "Co", "Ta", "Co", "Co", "Co", "Co", "Co", "Co", "Co", "Co", "Co", "Co", "Co", "Co", "Co", "Co", "Co", "Co", "Co", "Co", "Co", "Co", "Co", "Co", "Co", "Co", "Co", "Co", "Co", "Co", "Co", "Co", "Co", "Co", "Co", "Co", "Co", "Co", "Co", "Co", "Co", "Co", "Co", "Co", "Co", "Co", "Co", "Co", "Co", "Co", "Co", "Co", "Co", "Co", "Co", "Co", "Co", "Co", "Co", "Co", "Co", "Co", "Co", "Co", "Co", "Co", "Co", "Co", "Co", "Co", "Co", "Co", "Co", "Co", "Co", "Co", "Co", "Co", "Co", "Co"], "cell": [[7.4136, 0.0, 0.0], [-1.2356, 7.573413, 0.0], [-1.215007, 3.408036, 18.323157]], "positions": [[-0.08967, 6.693621, 14.511153], [2.387867, 10.211806, 14.240589], [1.181938, 8.491291, 15.640392], [-0.096289, 4.393118, 15.489976], [2.410068, 10.300774, 16.744423], [1.169947, 6.212208, 16.554779], [-0.0638, 4.550193, 17.899623], [-0.066224, 8.035139, 17.688932], [2.384989, 2.961656, 0.684967], [2.38446, 6.447917, 0.498743], [1.148888, 4.779133, 1.805727], [-0.088413, 0.687176, 1.643453], [2.385698, 6.596195, 2.943143], [1.149809, 2.499818, 2.744609], [-0.086253, 0.804566, 4.114271], [2.383681, 4.344611, 3.878218], [3.647912, 8.38234, 13.211902], [1.168401, 4.789282, 13.283969], [-0.107533, 2.895258, 12.0214], [-0.103569, 6.606774, 12.019887], [1.160161, 4.823113, 10.75558], [1.152005, 8.316305, 10.851591], [2.397989, 6.619735, 9.618838], [1.158755, 2.59217, 9.87959], [1.158076, 8.408605, 8.443289], [-0.086515, 4.379659, 8.693255], [1.159751, 2.669928, 7.464926], [1.156756, 6.186282, 7.500974], [2.388681, 4.449759, 6.289814], [2.389109, 8.032522, 6.283738], [1.150811, 6.168679, 5.057083], [1.14563, 2.639594, 5.141824], [2.433312, 6.692587, 14.506751], [4.888931, 10.222283, 14.242892], [3.644442, 8.518064, 15.618739], [2.43443, 4.393195, 15.489971], [4.870916, 10.306187, 16.747534], [3.644922, 6.227432, 16.576005], [2.405328, 4.550114, 17.898021], [2.406983, 8.034378, 17.691276], [4.857155, 2.959605, 0.691403], [4.854399, 6.449958, 0.501823], [3.620452, 4.778329, 1.807173], [2.385149, 0.685734, 1.64532], [4.856268, 6.595773, 2.944639], [3.619998, 2.499804, 2.746016], [2.385016, 0.804899, 4.114473], [4.854643, 4.344249, 3.882335], [-1.312285, 8.356088, 13.210656], [3.687702, 4.848711, 13.307], [2.432092, 2.880224, 12.023169], [2.435565, 6.607173, 12.018784], [3.616029, 4.806868, 10.860241], [3.630111, 8.351791, 10.866803], [4.859243, 6.612839, 9.636436], [3.633891, 2.596408, 9.875304], [3.630771, 8.407318, 8.447317], [2.405115, 4.380735, 8.694003], [3.634751, 2.669431, 7.467544], [3.629018, 6.189364, 7.502532], [4.859544, 4.449524, 6.298907], [4.859421, 8.033739, 6.282472], [3.6222, 6.167766, 5.058428], [3.616487, 2.639674, 5.143789], [4.87395, 6.661082, 14.489548], [-0.065686, 10.098726, 14.307804], [-1.320695, 8.49548, 15.640366], [4.874061, 4.401842, 15.440164], [-0.066861, 10.312751, 16.740559], [-1.306498, 6.219939, 16.577904], [4.875104, 4.547659, 17.883852], [4.872827, 8.040561, 17.696471], [-0.087966, 2.961555, 0.690278], [-0.087229, 6.447955, 0.499769], [6.090715, 4.779181, 1.809306], [4.857116, 0.686633, 1.64423], [-0.086362, 6.596678, 2.943173], [6.091658, 2.499884, 2.748248], [4.855762, 0.804621, 4.114446], [-0.087017, 4.344695, 3.878596], [1.17639, 8.326983, 13.21726], [6.061562, 4.855506, 13.306915], [4.870562, 2.979527, 12.06503], [4.866617, 6.572835, 12.05001], [6.114741, 4.812654, 10.857952], [-1.316029, 8.326037, 10.850914], [-0.081383, 6.615635, 9.614072], [6.09619, 2.602511, 9.874969], [-1.316467, 8.410088, 8.444181], [4.865157, 4.390118, 8.719002], [6.098102, 2.669913, 7.467583], [6.09591, 6.189719, 7.503108], [-0.082963, 4.450248, 6.289993], [-0.082679, 8.032475, 6.283403], [6.092531, 6.167919, 5.058613], [6.088506, 2.640092, 5.144143]]}, "relaxed_by_dft_angstrom": {"symbols": ["Co", "Co", "Co", "Co", "Co", "Co", "Co", "Co", "Co", "Co", "Co", "Co", "Co", "Co", "Co", "Co", "Co", "Ta", "Co", "Co", "Co", "Co", "Co", "Co", "Co", "Co", "Co", "Co", "Co", "Co", "Co", "Co", "Co", "Co", "Co", "Co", "Co", "Co", "Co", "Co", "Co", "Co", "Co", "Co", "Co", "Co", "Co", "Co", "Co", "Co", "Co", "Co", "Co", "Co", "Co", "Co", "Co", "Co", "Co", "Co", "Co", "Co", "Co", "Co", "Co", "Co", "Co", "Co", "Co", "Co", "Co", "Co", "Co", "Co", "Co", "Co", "Co", "Co", "Co", "Co", "Co", "Co", "Co", "Co", "Co", "Co", "Co", "Co", "Co", "Co", "Co", "Co", "Co", "Co", "Co", "Co"], "cell": [[7.4136, 0.0, 0.0], [-1.2356, 7.573413, 0.0], [-1.215007, 3.408036, 18.323157]], "positions": [[-0.101652, 6.705319, 14.515034], [2.377581, 10.215553, 14.238932], [1.183556, 8.490521, 15.650227], [-0.094664, 4.384869, 15.500081], [2.41185, 10.302358, 16.745724], [1.168822, 6.207565, 16.544879], [-0.064914, 4.549884, 17.907184], [-0.066028, 8.032196, 17.69032], [2.384593, 2.967624, 0.679553], [2.384775, 6.449781, 0.500177], [1.149858, 4.779915, 1.807554], [-0.089142, 0.688062, 1.648344], [2.386067, 6.600199, 2.940567], [1.150468, 2.502833, 2.74526], [-0.085603, 0.808626, 4.113186], [2.382669, 4.35043, 3.877056], [3.646832, 8.386086, 13.213771], [1.168585, 4.778439, 13.292689], [-0.091144, 2.8836, 12.009849], [-0.105539, 6.602752, 12.016362], [1.158862, 4.827695, 10.742353], [1.156082, 8.297369, 10.84013], [2.398565, 6.614803, 9.609809], [1.159412, 2.592578, 9.885051], [1.158927, 8.413154, 8.439163], [-0.089361, 4.377063, 8.688899], [1.160844, 2.676216, 7.467042], [1.156913, 6.192476, 7.499868], [2.389292, 4.455062, 6.286373], [2.388744, 8.038163, 6.283887], [1.150541, 6.177615, 5.058645], [1.145073, 2.64729, 5.13912], [2.443527, 6.696596, 14.513084], [4.897752, 10.227796, 14.243239], [3.644968, 8.52356, 15.613136], [2.434179, 4.384975, 15.500922], [4.870153, 10.310541, 16.748572], [3.644837, 6.231923, 16.58006], [2.4063, 4.551328, 17.905656], [2.407433, 8.031333, 17.699483], [4.858296, 2.957506, 0.698593], [4.85437, 6.453628, 0.505596], [3.62067, 4.780987, 1.805898], [2.38504, 0.68512, 1.651601], [4.85624, 6.598397, 2.943621], [3.61898, 2.503712, 2.746497], [2.384976, 0.808343, 4.116362], [4.854399, 4.349183, 3.882397], [-1.315824, 8.348378, 13.208299], [3.691896, 4.844982, 13.307076], [2.414613, 2.857105, 12.018341], [2.440642, 6.607221, 12.017741], [3.605369, 4.786566, 10.877239], [3.632822, 8.351421, 10.864267], [4.857921, 6.597422, 9.636048], [3.633639, 2.584476, 9.862738], [3.633293, 8.40545, 8.446036], [2.407331, 4.380548, 8.689562], [3.637832, 2.672744, 7.465083], [3.629391, 6.195699, 7.494921], [4.859628, 4.45514, 6.298525], [4.859766, 8.041981, 6.278448], [3.621559, 6.17573, 5.058891], [3.616377, 2.64841, 5.138149], [4.872888, 6.672389, 14.502574], [-0.062548, 10.082511, 14.312926], [-1.323229, 8.495339, 15.646057], [4.872944, 4.406611, 15.443108], [-0.06641, 10.31589, 16.739868], [-1.306765, 6.217231, 16.585635], [4.874717, 4.549103, 17.884243], [4.872131, 8.039247, 17.701577], [-0.0887, 2.963862, 0.692153], [-0.087371, 6.449993, 0.502617], [6.090773, 4.783028, 1.808392], [4.856776, 0.686654, 1.650052], [-0.086049, 6.60114, 2.940412], [6.091867, 2.502677, 2.753719], [4.855156, 0.810276, 4.113133], [-0.085966, 4.351419, 3.877218], [1.176265, 8.302667, 13.223804], [6.058211, 4.85562, 13.306352], [4.87063, 2.970775, 12.057335], [4.863805, 6.570321, 12.050356], [6.122229, 4.796401, 10.873984], [-1.320415, 8.308785, 10.835842], [-0.081107, 6.610232, 9.602409], [6.09379, 2.590771, 9.86306], [-1.316341, 8.411437, 8.442105], [4.86657, 4.394172, 8.719972], [6.099866, 2.672422, 7.464851], [6.096679, 6.196322, 7.495977], [-0.082641, 4.456244, 6.286062], [-0.082381, 8.038191, 6.280877], [6.091744, 6.175832, 5.059741], [6.088384, 2.649116, 5.140694]]}}, {"cell": "(10-13) twin boundary with one Ta", "site": "in place of one Co, 0.0 Å from site 2, with like sites only 2.47 Å apart, 12 neighbours at 2.50–2.65 Å and the next at 3.40, -0.4 µB", "energy_from_the_grain_eV": -0.028, "dft_version": "0.2.0", "k_mesh": [5, 4, 2], "energy_eV": -497436.46371566853, "stress_GPa": [[-0.0163, -0.0158, 0.0179], [-0.0158, -1.7863, 0.7718], [0.0179, 0.7718, -2.994]], "total_site_moment_bohr_magnetons": 178.37, "start_made_by": "relaxation in the learned potential PET-OMat", "start_angstrom": {"symbols": ["Co", "Co", "Co", "Co", "Co", "Co", "Co", "Co", "Co", "Co", "Co", "Co", "Co", "Co", "Co", "Co", "Co", "Co", "Co", "Co", "Co", "Co", "Co", "Co", "Co", "Co", "Co", "Co", "Co", "Co", "Co", "Co", "Co", "Co", "Co", "Co", "Co", "Co", "Co", "Co", "Co", "Co", "Co", "Co", "Co", "Co", "Co", "Co", "Co", "Co", "Co", "Co", "Co", "Co", "Co", "Co", "Ta", "Co", "Co", "Co", "Co", "Co", "Co", "Co", "Co", "Co", "Co", "Co", "Co", "Co", "Co", "Co", "Co", "Co", "Co", "Co", "Co", "Co", "Co", "Co", "Co", "Co", "Co", "Co", "Co", "Co", "Co", "Co", "Co", "Co", "Co", "Co", "Co", "Co", "Co", "Co"], "cell": [[7.4136, 0.0, 0.0], [-1.2356, 7.573413, 0.0], [-1.215007, 3.408036, 18.323157]], "positions": [[-0.064937, 6.659874, 14.481238], [2.404094, 10.194233, 14.260843], [1.169609, 8.49953, 15.616023], [-0.066668, 4.404265, 15.426111], [2.403888, 10.311491, 16.730874], [1.167719, 6.220423, 16.561416], [-0.06492, 4.548454, 17.869651], [-0.066273, 8.039978, 17.676487], [2.383853, 2.9603, 0.675453], [2.383274, 6.450275, 0.484717], [1.148572, 4.779431, 1.793007], [-0.086123, 0.687272, 1.623652], [2.385747, 6.59551, 2.9302], [1.149309, 2.503947, 2.734806], [-0.080193, 0.806397, 4.086519], [2.383967, 4.34102, 3.865028], [3.64396, 8.350204, 13.268711], [1.164141, 4.831968, 13.311819], [-0.070944, 2.960151, 12.092923], [-0.070663, 6.557645, 12.06103], [1.156273, 4.799833, 10.868444], [1.162815, 8.328542, 10.866017], [2.366019, 6.571759, 9.685179], [1.154366, 2.595144, 9.909749], [1.105111, 8.422047, 8.450173], [-0.072195, 4.402855, 8.727286], [1.155235, 2.687518, 7.476271], [1.171057, 6.210451, 7.514712], [2.369665, 4.45396, 6.269109], [2.366635, 8.02007, 6.210888], [1.146806, 6.169486, 5.040387], [1.142803, 2.63553, 5.14648], [2.402595, 6.65116, 14.496322], [4.876052, 10.195844, 14.258981], [3.640544, 8.500428, 15.638573], [2.403329, 4.400414, 15.428052], [4.877756, 10.311632, 16.729219], [3.640782, 6.218329, 16.56446], [2.405005, 4.549192, 17.870815], [2.401887, 8.037511, 17.681386], [4.856597, 2.961141, 0.675415], [4.856042, 6.448757, 0.484124], [3.620135, 4.780385, 1.793256], [2.384558, 0.687521, 1.62433], [4.856946, 6.595462, 2.929711], [3.620992, 2.501725, 2.728148], [2.379784, 0.810961, 4.086567], [4.855621, 4.34252, 3.862898], [-1.300525, 8.36051, 13.206417], [3.637471, 4.829548, 13.314169], [2.396626, 2.965599, 12.09284], [2.397376, 6.546715, 12.084196], [3.632643, 4.822805, 10.866174], [3.624791, 8.345491, 10.977659], [4.886009, 6.557922, 9.677328], [3.600631, 2.631461, 9.94653], [3.628017, 8.395292, 8.464544], [2.383862, 4.381086, 8.727835], [3.583404, 2.726437, 7.447675], [3.628754, 6.089808, 7.496313], [4.872713, 4.434497, 6.272822], [4.883024, 8.018757, 6.210217], [3.623702, 6.168519, 5.053638], [3.619827, 2.635734, 5.131769], [4.881117, 6.651575, 14.497001], [-0.066841, 10.191899, 14.256455], [-1.30261, 8.499673, 15.615054], [4.875597, 4.400764, 15.428175], [-0.066587, 10.310339, 16.727455], [-1.299359, 6.220404, 16.561906], [4.877586, 4.548632, 17.870559], [4.879248, 8.037604, 17.68154], [-0.085056, 2.959796, 0.675793], [-0.086661, 6.450286, 0.48363], [6.092905, 4.778966, 1.794508], [4.85658, 0.686511, 1.624697], [-0.085698, 6.594254, 2.926763], [6.092256, 2.5021, 2.731088], [4.85677, 0.805622, 4.088857], [-0.086309, 4.340739, 3.871265], [1.175882, 8.362238, 13.207861], [6.112467, 4.83296, 13.31164], [4.869201, 2.96917, 12.081308], [4.868386, 6.549866, 12.085498], [6.102099, 4.81853, 10.869237], [-1.333195, 8.322755, 10.861512], [-0.078728, 6.61686, 9.641273], [6.130099, 2.630286, 9.945832], [-1.26188, 8.413465, 8.44769], [4.868224, 4.340776, 8.714954], [6.1534, 2.724289, 7.454092], [6.080705, 6.197791, 7.515419], [-0.077413, 4.476571, 6.291994], [-0.083193, 8.0363, 6.26977], [6.095886, 6.163274, 5.043878], [6.090908, 2.633958, 5.135981]]}, "relaxed_by_dft_angstrom": {"symbols": ["Co", "Co", "Co", "Co", "Co", "Co", "Co", "Co", "Co", "Co", "Co", "Co", "Co", "Co", "Co", "Co", "Co", "Co", "Co", "Co", "Co", "Co", "Co", "Co", "Co", "Co", "Co", "Co", "Co", "Co", "Co", "Co", "Co", "Co", "Co", "Co", "Co", "Co", "Co", "Co", "Co", "Co", "Co", "Co", "Co", "Co", "Co", "Co", "Co", "Co", "Co", "Co", "Co", "Co", "Co", "Co", "Ta", "Co", "Co", "Co", "Co", "Co", "Co", "Co", "Co", "Co", "Co", "Co", "Co", "Co", "Co", "Co", "Co", "Co", "Co", "Co", "Co", "Co", "Co", "Co", "Co", "Co", "Co", "Co", "Co", "Co", "Co", "Co", "Co", "Co", "Co", "Co", "Co", "Co", "Co", "Co"], "cell": [[7.4136, 0.0, 0.0], [-1.2356, 7.573413, 0.0], [-1.215007, 3.408036, 18.323157]], "positions": [[-0.064472, 6.654309, 14.48021], [2.403305, 10.185788, 14.268399], [1.169967, 8.49602, 15.611433], [-0.065579, 4.402812, 15.426397], [2.40353, 10.311199, 16.730653], [1.166363, 6.219198, 16.563432], [-0.064882, 4.54773, 17.869008], [-0.066239, 8.041847, 17.675661], [2.382436, 2.961541, 0.675317], [2.382668, 6.453537, 0.484674], [1.147919, 4.783962, 1.789565], [-0.085483, 0.691917, 1.624575], [2.385458, 6.601414, 2.929577], [1.149862, 2.512704, 2.735271], [-0.079949, 0.814358, 4.087988], [2.384574, 4.351992, 3.860745], [3.646287, 8.337311, 13.296195], [1.163251, 4.819804, 13.309897], [-0.06974, 2.941474, 12.094083], [-0.070522, 6.556953, 12.057024], [1.154076, 4.784076, 10.879305], [1.173765, 8.319254, 10.849584], [2.359144, 6.558493, 9.694947], [1.151417, 2.588706, 9.905738], [1.095783, 8.430436, 8.441407], [-0.073289, 4.408744, 8.722425], [1.153005, 2.701068, 7.470476], [1.182651, 6.228025, 7.515102], [2.36809, 4.459418, 6.267151], [2.363826, 8.038349, 6.210031], [1.148289, 6.17956, 5.031819], [1.140841, 2.649069, 5.143161], [2.400195, 6.641076, 14.500472], [4.877475, 10.192375, 14.263092], [3.640758, 8.491991, 15.650148], [2.402017, 4.394317, 15.431552], [4.879631, 10.310303, 16.728046], [3.63983, 6.21544, 16.565883], [2.403973, 4.550603, 17.868362], [2.399515, 8.037335, 17.682613], [4.857226, 2.963936, 0.675679], [4.856211, 6.45022, 0.48435], [3.620666, 4.785813, 1.790566], [2.384231, 0.692165, 1.624786], [4.857971, 6.605252, 2.925692], [3.621126, 2.508339, 2.72392], [2.37964, 0.817888, 4.086198], [4.85522, 4.358594, 3.855445], [-1.300881, 8.349952, 13.201548], [3.638133, 4.811551, 13.317396], [2.39716, 2.951553, 12.091736], [2.399861, 6.531896, 12.090216], [3.631352, 4.801504, 10.885001], [3.623373, 8.340743, 11.017251], [4.88912, 6.539546, 9.680494], [3.609359, 2.625105, 9.947671], [3.628387, 8.393706, 8.477777], [2.387188, 4.381749, 8.731855], [3.573175, 2.727029, 7.433476], [3.630704, 6.095739, 7.483672], [4.873084, 4.439946, 6.266785], [4.885644, 8.035414, 6.213574], [3.623727, 6.185479, 5.057752], [3.620133, 2.654531, 5.116563], [4.883986, 6.641151, 14.501448], [-0.065972, 10.181171, 14.255985], [-1.303909, 8.495025, 15.610608], [4.875116, 4.395136, 15.435907], [-0.067542, 10.30678, 16.726038], [-1.298382, 6.219148, 16.5639], [4.878477, 4.550056, 17.870486], [4.881264, 8.037694, 17.684212], [-0.084028, 2.960454, 0.675707], [-0.086268, 6.454338, 0.484312], [6.09407, 4.783095, 1.793582], [4.855261, 0.69311, 1.62083], [-0.08508, 6.600507, 2.928425], [6.092071, 2.509694, 2.728018], [4.857448, 0.81574, 4.082386], [-0.085597, 4.349866, 3.869905], [1.179224, 8.350801, 13.203067], [6.115934, 4.82247, 13.307127], [4.870411, 2.957261, 12.093378], [4.865972, 6.536797, 12.092036], [6.104334, 4.805416, 10.877501], [-1.350383, 8.30887, 10.842477], [-0.079797, 6.606223, 9.641876], [6.120221, 2.629414, 9.950602], [-1.252753, 8.418661, 8.437767], [4.86668, 4.326902, 8.707538], [6.162817, 2.726334, 7.446292], [6.069545, 6.215238, 7.517119], [-0.076845, 4.492427, 6.297613], [-0.081224, 8.046468, 6.265852], [6.09433, 6.172977, 5.038803], [6.093803, 2.649595, 5.128653]]}}, {"cell": "clean Σ7(0001) twist boundary", "dft_version": "0.2.0", "k_mesh": [5, 5, 2], "energy_eV": -431046.17620130535, "stress_GPa": [[-1.3442, -0.006, 0.0108], [-0.006, -1.329, -0.0313], [0.0108, -0.0313, -3.2466]], "total_site_moment_bohr_magnetons": 160.09, "start_made_by": "relaxation in the learned potential PET-OMat", "start_angstrom": {"symbols": ["Co", "Co", "Co", "Co", "Co", "Co", "Co", "Co", "Co", "Co", "Co", "Co", "Co", "Co", "Co", "Co", "Co", "Co", "Co", "Co", "Co", "Co", "Co", "Co", "Co", "Co", "Co", "Co", "Co", "Co", "Co", "Co", "Co", "Co", "Co", "Co", "Co", "Co", "Co", "Co", "Co", "Co", "Co", "Co", "Co", "Co", "Co", "Co", "Co", "Co", "Co", "Co", "Co", "Co", "Co", "Co", "Co", "Co", "Co", "Co", "Co", "Co", "Co", "Co", "Co", "Co", "Co", "Co", "Co", "Co", "Co", "Co", "Co", "Co", "Co", "Co", "Co", "Co", "Co", "Co", "Co", "Co", "Co", "Co"], "cell": [[6.178, 2.140122, 0.0], [1.2356, 6.420366, 0.0], [1.2356, -3.56687, 24.167073]], "positions": [[3.109958, 3.232717, 21.205928], [8.099019, 4.728176, 19.216501], [3.102737, -1.06841, 21.168282], [1.842533, -1.735277, 19.167559], [4.30839, 1.082923, 21.205928], [3.066512, 0.329176, 19.167559], [5.570951, 3.195693, 21.205928], [4.329766, 2.503778, 19.193029], [5.565366, -1.063092, 21.180393], [5.607125, 4.547676, 19.216501], [6.792076, 1.072266, 21.168282], [5.461155, 0.375604, 19.216501], [8.036886, 3.227232, 21.168282], [6.844653, 2.497068, 19.167559], [0.62075, 0.366037, 1.018913], [8.038783, 4.641519, 23.182431], [1.853599, 2.504658, 1.017459], [1.856845, -1.771724, 23.183884], [3.093213, 4.64079, 1.018913], [3.09092, 0.359794, 23.183884], [4.332936, 6.784751, 1.018913], [4.329766, 2.503778, 23.198662], [4.329766, 2.503778, 1.002681], [4.326596, -1.777195, 23.182431], [5.568612, 4.647761, 1.017459], [5.56632, 0.366766, 23.182431], [6.802687, 6.77928, 1.017459], [6.805933, 2.502897, 23.183884], [0.560513, 0.27938, 4.984842], [5.549575, 1.774838, 2.995415], [1.814879, 2.510487, 5.033784], [0.622646, 1.780323, 3.033061], [3.198378, 4.631952, 4.984842], [1.867456, 3.935289, 3.033061], [3.052408, 0.459879, 4.984842], [3.094166, 6.070648, 3.02095], [4.329766, 2.503778, 5.008314], [3.088582, 1.811862, 2.995415], [5.593021, 4.678379, 5.033784], [4.351142, 3.924633, 2.995415], [6.816999, 6.742833, 5.033784], [5.556796, 6.075965, 3.033061], [1.35106, -1.677017, 15.078952], [6.196111, 0.234161, 17.068379], [4.862754, 3.838095, 15.116598], [3.460077, 3.582513, 17.117321], [7.140845, 2.893567, 15.078952], [5.698824, 2.717583, 17.117321], [3.261794, -0.125582, 15.078952], [1.858566, -0.349718, 17.091851], [6.800966, 5.357274, 15.104486], [4.126539, -1.165478, 17.068379], [2.90772, 2.2982, 15.116598], [7.609048, 4.162406, 17.068379], [5.218825, 1.375039, 15.116598], [3.830398, 1.211237, 17.117321], [2.564355, 4.742569, 11.098894], [6.095178, 0.264987, 13.102449], [4.855951, 3.824851, 11.100347], [3.448776, 3.620003, 13.100996], [7.151322, 2.913273, 11.098894], [5.736941, 2.708625, 13.100996], [3.273622, -0.144509, 11.098894], [1.858566, -0.349718, 13.086218], [6.800966, 5.357274, 11.115126], [5.38591, 5.152064, 13.102449], [2.922591, 2.298931, 11.100347], [1.508211, 2.094282, 13.102449], [5.210756, 1.387552, 11.100347], [3.803581, 1.182705, 13.100996], [2.463421, 4.773394, 7.132964], [7.308473, 6.684573, 9.122391], [4.829134, 3.796319, 7.084023], [3.440708, 3.632517, 9.084745], [1.050484, 0.84515, 7.132964], [5.751812, 2.709356, 9.084745], [4.532993, 6.173033, 7.132964], [1.858566, -0.349718, 9.096857], [6.800966, 5.357274, 7.109492], [5.397738, 5.133138, 9.122391], [2.960709, 2.289972, 7.084023], [1.518688, 2.113989, 9.122391], [5.199456, 1.425042, 7.084023], [3.796779, 1.169461, 9.084745]]}, "relaxed_by_dft_angstrom": {"symbols": ["Co", "Co", "Co", "Co", "Co", "Co", "Co", "Co", "Co", "Co", "Co", "Co", "Co", "Co", "Co", "Co", "Co", "Co", "Co", "Co", "Co", "Co", "Co", "Co", "Co", "Co", "Co", "Co", "Co", "Co", "Co", "Co", "Co", "Co", "Co", "Co", "Co", "Co", "Co", "Co", "Co", "Co", "Co", "Co", "Co", "Co", "Co", "Co", "Co", "Co", "Co", "Co", "Co", "Co", "Co", "Co", "Co", "Co", "Co", "Co", "Co", "Co", "Co", "Co", "Co", "Co", "Co", "Co", "Co", "Co", "Co", "Co", "Co", "Co", "Co", "Co", "Co", "Co", "Co", "Co", "Co", "Co", "Co", "Co"], "cell": [[6.178, 2.140122, 0.0], [1.2356, 6.420366, 0.0], [1.2356, -3.56687, 24.167073]], "positions": [[3.113488, 3.237392, 21.178122], [8.104955, 4.732617, 19.207993], [3.109112, -1.064983, 21.14821], [1.845696, -1.74068, 19.164713], [4.302576, 1.083643, 21.178122], [3.06961, 0.334617, 19.164713], [5.573234, 3.190298, 21.178122], [4.329766, 2.503778, 19.206269], [5.565366, -1.063092, 21.175832], [5.608003, 4.540315, 19.207993], [6.791856, 1.065032, 21.14821], [5.454341, 0.378523, 19.207993], [8.030731, 3.231041, 21.14821], [6.838393, 2.497031, 19.164713], [0.619379, 0.366729, 1.002921], [8.040153, 4.640826, 23.198422], [1.853692, 2.502887, 0.995248], [1.855358, -1.77269, 23.206095], [3.093298, 4.639257, 1.002921], [3.0925, 0.358989, 23.206095], [4.334221, 6.785591, 1.002921], [4.329766, 2.503778, 23.218346], [4.329766, 2.503778, 0.982997], [4.325311, -1.778036, 23.198422], [5.567032, 4.648567, 0.995248], [5.566234, 0.368299, 23.198422], [6.804175, 6.780246, 0.995248], [6.805841, 2.504668, 23.206095], [0.554578, 0.274939, 4.99335], [5.546044, 1.770163, 3.023222], [1.821139, 2.510525, 5.03663], [0.628802, 1.776515, 3.053133], [3.205192, 4.629032, 4.99335], [1.867677, 3.942524, 3.053133], [3.051529, 0.467241, 4.99335], [3.094166, 6.070648, 3.025511], [4.329766, 2.503778, 4.995074], [3.086298, 1.817257, 3.023222], [5.589923, 4.672939, 5.03663], [4.356956, 3.923913, 3.023222], [6.813837, 6.748235, 5.03663], [5.55042, 6.072539, 3.053133], [1.356725, -1.678507, 15.106758], [6.203522, 0.234343, 17.076887], [4.869883, 3.839346, 15.13667], [3.459219, 3.588715, 17.120167], [7.136722, 2.889405, 15.106758], [5.704623, 2.715225, 17.120167], [3.260251, -0.119931, 15.106758], [1.858566, -0.349718, 17.078611], [6.800966, 5.357274, 15.109048], [4.122676, -1.15915, 17.076887], [2.903072, 2.303748, 15.13667], [7.6055, 4.155896, 17.076887], [5.216344, 1.368239, 15.13667], [3.825457, 1.207394, 17.120167], [2.563706, 4.741177, 11.114885], [6.095826, 0.266379, 13.086458], [4.854928, 3.8263, 11.122559], [3.44701, 3.619842, 13.078785], [7.15044, 2.914531, 11.114885], [5.737685, 2.710235, 13.078785], [3.275152, -0.144374, 11.114885], [1.858566, -0.349718, 13.066533], [6.800966, 5.357274, 11.13481], [5.384381, 5.15193, 13.086458], [2.921848, 2.29732, 11.122559], [1.509092, 2.093025, 13.086458], [5.212523, 1.387713, 11.122559], [3.804604, 1.181256, 13.078785], [2.45601, 4.773212, 7.124457], [7.302807, 6.686062, 9.094585], [4.834076, 3.800162, 7.081176], [3.443188, 3.639317, 9.064674], [1.054032, 0.851659, 7.124457], [5.756461, 2.703808, 9.064674], [4.536856, 6.166706, 7.124457], [1.858566, -0.349718, 9.092295], [6.800966, 5.357274, 7.122733], [5.399281, 5.127486, 9.094585], [2.95491, 2.292331, 7.081176], [1.52281, 2.118151, 9.094585], [5.200313, 1.418841, 7.081176], [3.78965, 1.168209, 9.064674]]}}, {"cell": "Σ7(0001) twist boundary with one Ta", "site": "in place of one Co, 0.4 Å from site 1, with like sites only 2.26 Å apart, 16 neighbours at 2.36–3.06 Å and the next at 3.59, -0.3 µB", "energy_from_the_grain_eV": -0.176, "dft_version": "0.2.0", "k_mesh": [5, 5, 2], "energy_eV": -435858.6904038718, "stress_GPa": [[-2.6376, 0.0003, 0.0308], [0.0003, -2.6189, 0.0052], [0.0308, 0.0052, -4.8485]], "total_site_moment_bohr_magnetons": 155.85, "start_made_by": "relaxation in the learned potential PET-OMat", "start_angstrom": {"symbols": ["Co", "Co", "Co", "Co", "Co", "Co", "Co", "Co", "Co", "Co", "Co", "Co", "Co", "Co", "Co", "Co", "Co", "Co", "Co", "Co", "Co", "Co", "Co", "Co", "Co", "Co", "Co", "Co", "Ta", "Co", "Co", "Co", "Co", "Co", "Co", "Co", "Co", "Co", "Co", "Co", "Co", "Co", "Co", "Co", "Co", "Co", "Co", "Co", "Co", "Co", "Co", "Co", "Co", "Co", "Co", "Co", "Co", "Co", "Co", "Co", "Co", "Co", "Co", "Co", "Co", "Co", "Co", "Co", "Co", "Co", "Co", "Co", "Co", "Co", "Co", "Co", "Co", "Co", "Co", "Co", "Co", "Co", "Co", "Co"], "cell": [[6.178, 2.140122, 0.0], [1.2356, 6.420366, 0.0], [1.2356, -3.56687, 24.167073]], "positions": [[3.276506, 3.426429, 21.168769], [8.237846, 4.888386, 19.169331], [3.292151, -0.875286, 21.162082], [2.062966, -1.609307, 19.174995], [4.478846, 1.281381, 21.154348], [3.206461, 0.491941, 19.215618], [5.739737, 3.402312, 21.144639], [4.469614, 2.704981, 19.19108], [5.755289, -0.837292, 21.177596], [5.850666, 4.821738, 19.209954], [6.99508, 1.2756, 21.152373], [5.701356, 0.672343, 19.209954], [8.200413, 3.438408, 21.152373], [6.973512, 2.70834, 19.166134], [0.800404, 0.568951, 1.002766], [8.219468, 4.847681, 23.192401], [2.036027, 2.710681, 0.966145], [2.034415, -1.575122, 23.19862], [3.277305, 4.846182, 0.972364], [3.270807, 0.56545, 23.188243], [4.512386, 6.992181, 0.973525], [4.507325, 2.710804, 23.196093], [4.50577, 2.705098, 0.968672], [4.510898, -1.574947, 23.182024], [5.738979, 4.850138, 0.967306], [5.744226, 0.574038, 23.182024], [6.982351, 6.986044, 0.967306], [6.979682, 2.710151, 23.188098], [0.79584, 0.563817, 5.18933], [5.721658, 1.972609, 3.008937], [2.032121, 2.797596, 4.973916], [0.802076, 2.016501, 3.001203], [3.362775, 4.81097, 4.979581], [2.056283, 4.172588, 2.99429], [3.351672, 0.629308, 4.988328], [3.297815, 6.26767, 2.985689], [4.437105, 2.653821, 4.957832], [3.235174, 2.001474, 3.002024], [5.654796, 4.885131, 4.982663], [4.531219, 4.103113, 3.002024], [6.983315, 6.898267, 4.982663], [5.737798, 6.271824, 2.998692], [1.173431, -1.87063, 15.15322], [5.962491, -0.043469, 17.087992], [4.69306, 3.611376, 15.145487], [3.272121, 3.427959, 17.130487], [6.975653, 2.704219, 15.12205], [5.609264, 2.484607, 17.120401], [3.092261, -0.31922, 15.143044], [1.681678, -0.512956, 17.104317], [6.607233, 5.139902, 15.119797], [3.86933, -1.442228, 17.087992], [2.72498, 2.109465, 15.145487], [7.472633, 4.004497, 17.126066], [5.057805, 1.163188, 15.135311], [3.692505, 1.053021, 17.082327], [2.377858, 4.518226, 11.149033], [5.924547, 0.057811, 13.118009], [4.669964, 3.648904, 11.155254], [3.27121, 3.421594, 13.109434], [6.978893, 2.709638, 11.151854], [5.564649, 2.508652, 13.093605], [3.110203, -0.345396, 11.156295], [1.684073, -0.557251, 13.096132], [6.617691, 5.163109, 11.159988], [5.209517, 4.948643, 13.118009], [2.768688, 2.096581, 11.155254], [1.336227, 1.893849, 13.099825], [5.036725, 1.167604, 11.162516], [3.627401, 0.978377, 13.111789], [2.333797, 4.549918, 7.060054], [7.135766, 6.508858, 9.070519], [4.720978, 3.668358, 7.065718], [3.275456, 3.428556, 9.046178], [0.805324, 0.574768, 7.494774], [5.496802, 2.494116, 9.188728], [4.294578, 6.013809, 7.067388], [1.726339, -0.615702, 9.204241], [6.691839, 5.144076, 7.089137], [5.24811, 4.943479, 9.070519], [2.755882, 2.053013, 7.065718], [1.368955, 1.965098, 9.180994], [5.015223, 1.23497, 7.073052], [3.601795, 0.947633, 9.078253]]}, "relaxed_by_dft_angstrom": {"symbols": ["Co", "Co", "Co", "Co", "Co", "Co", "Co", "Co", "Co", "Co", "Co", "Co", "Co", "Co", "Co", "Co", "Co", "Co", "Co", "Co", "Co", "Co", "Co", "Co", "Co", "Co", "Co", "Co", "Ta", "Co", "Co", "Co", "Co", "Co", "Co", "Co", "Co", "Co", "Co", "Co", "Co", "Co", "Co", "Co", "Co", "Co", "Co", "Co", "Co", "Co", "Co", "Co", "Co", "Co", "Co", "Co", "Co", "Co", "Co", "Co", "Co", "Co", "Co", "Co", "Co", "Co", "Co", "Co", "Co", "Co", "Co", "Co", "Co", "Co", "Co", "Co", "Co", "Co", "Co", "Co", "Co", "Co", "Co", "Co"], "cell": [[6.178, 2.140122, 0.0], [1.2356, 6.420366, 0.0], [1.2356, -3.56687, 24.167073]], "positions": [[3.270811, 3.42028, 21.162945], [8.239994, 4.883533, 19.16806], [3.286333, -0.877966, 21.173409], [2.052729, -1.614736, 19.164738], [4.483967, 1.274611, 21.175194], [3.203416, 0.479428, 19.212025], [5.729666, 3.399556, 21.159236], [4.460984, 2.709965, 19.168926], [5.748729, -0.839725, 21.173679], [5.850405, 4.828832, 19.211906], [7.001027, 1.278489, 21.157666], [5.700264, 0.667648, 19.214237], [8.202532, 3.439887, 21.157864], [6.978784, 2.705416, 19.188699], [0.800464, 0.567291, 1.026554], [8.218476, 4.845974, 23.19174], [2.035983, 2.710985, 0.975099], [2.032811, -1.577937, 23.192157], [3.274922, 4.845225, 0.974476], [3.267458, 0.562949, 23.173181], [4.510827, 6.987363, 0.970545], [4.50424, 2.710979, 23.192237], [4.504046, 2.704873, 0.974287], [4.510636, -1.575064, 23.173318], [5.741286, 4.85008, 0.970366], [5.74125, 0.570813, 23.173133], [6.976715, 6.984394, 0.970449], [6.97779, 2.706185, 23.186222], [0.804301, 0.568971, 5.222662], [5.719572, 1.983809, 2.987721], [2.030909, 2.807544, 4.973807], [0.804138, 2.022495, 2.98932], [3.363043, 4.807472, 4.973288], [2.05656, 4.178705, 2.990197], [3.360753, 0.61488, 4.975567], [3.295562, 6.25927, 2.988677], [4.430135, 2.652846, 4.972636], [3.225603, 1.99034, 2.989885], [5.663024, 4.900083, 4.974303], [4.535383, 4.09642, 2.989522], [6.977692, 6.893373, 4.973604], [5.744127, 6.275042, 2.990071], [1.173606, -1.86003, 15.141632], [5.954976, -0.044497, 17.087342], [4.692183, 3.606077, 15.143182], [3.27575, 3.422861, 17.11182], [6.981319, 2.710704, 15.119459], [5.613737, 2.495232, 17.131151], [3.099143, -0.319694, 15.12553], [1.675228, -0.504913, 17.126986], [6.606332, 5.143834, 15.127136], [3.873925, -1.440383, 17.084861], [2.724662, 2.105682, 15.14283], [7.477555, 4.002283, 17.127883], [5.063652, 1.16833, 15.127535], [3.704489, 1.057181, 17.087032], [2.372359, 4.515255, 11.145393], [5.924585, 0.058703, 13.130146], [4.671311, 3.657802, 11.14497], [3.274946, 3.42378, 13.123661], [6.980947, 2.709995, 11.138688], [5.561852, 2.512334, 13.094479], [3.1077, -0.327752, 11.157789], [1.684514, -0.560056, 13.094451], [6.606054, 5.154474, 11.157874], [5.213093, 4.951476, 13.130095], [2.779191, 2.096062, 11.144947], [1.341966, 1.898518, 13.094533], [5.051453, 1.162865, 11.157455], [3.628618, 0.981308, 13.129755], [2.335095, 4.560735, 7.047954], [7.136567, 6.530144, 9.070863], [4.727972, 3.661331, 7.050198], [3.272812, 3.422291, 9.019014], [0.800228, 0.566945, 7.578851], [5.461507, 2.49467, 9.218804], [4.288336, 6.016283, 7.055964], [1.745955, -0.638611, 9.218418], [6.694416, 5.143317, 7.0561], [5.267915, 4.942776, 9.071145], [2.751847, 2.038828, 7.051938], [1.374945, 1.989501, 9.219362], [5.011072, 1.243056, 7.055451], [3.591908, 0.933743, 9.071965]]}}, {"cell": "Σ7(0001) twist boundary with one Ta", "site": "in place of one Co, 0.0 Å from site 6, with like sites only 2.42 Å apart, 12 neighbours at 2.53–2.58 Å and the next at 3.42, -0.4 µB", "energy_from_the_grain_eV": 0.226, "dft_version": "0.2.0", "k_mesh": [5, 5, 2], "energy_eV": -435858.2923139747, "stress_GPa": [[-3.0991, -0.0327, 0.0196], [-0.0327, -3.1552, -0.1467], [0.0196, -0.1467, -4.7022]], "total_site_moment_bohr_magnetons": 155.53, "start_made_by": "relaxation in the learned potential PET-OMat", "start_angstrom": {"symbols": ["Co", "Co", "Co", "Co", "Co", "Co", "Co", "Co", "Co", "Co", "Co", "Co", "Co", "Co", "Co", "Co", "Co", "Co", "Co", "Co", "Co", "Co", "Co", "Co", "Co", "Co", "Co", "Co", "Co", "Co", "Co", "Co", "Co", "Co", "Co", "Co", "Co", "Co", "Co", "Co", "Co", "Co", "Co", "Co", "Co", "Co", "Co", "Co", "Co", "Co", "Co", "Co", "Co", "Co", "Co", "Co", "Co", "Co", "Co", "Co", "Co", "Co", "Co", "Co", "Co", "Ta", "Co", "Co", "Co", "Co", "Co", "Co", "Co", "Co", "Co", "Co", "Co", "Co", "Co", "Co", "Co", "Co", "Co", "Co"], "cell": [[6.178, 2.140122, 0.0], [1.2356, 6.420366, 0.0], [1.2356, -3.56687, 24.167073]], "positions": [[3.109542, 3.245623, 21.200407], [8.094168, 4.747046, 19.240998], [3.104461, -1.055393, 21.16864], [1.841147, -1.733555, 19.196593], [4.29758, 1.091783, 21.198688], [3.062558, 0.344512, 19.18724], [5.568983, 3.199495, 21.198998], [4.324869, 2.510606, 19.236025], [5.558327, -1.054349, 21.197598], [5.598581, 4.54766, 19.232108], [6.78595, 1.072787, 21.17041], [5.447823, 0.386659, 19.232559], [8.027796, 3.240356, 21.171597], [6.836175, 2.506297, 19.20087], [0.615415, 0.373479, 1.008105], [8.035013, 4.648456, 23.212483], [1.850159, 2.509202, 1.001275], [1.850703, -1.765071, 23.219614], [3.089755, 4.646192, 1.008396], [3.087883, 0.36606, 23.220031], [4.33067, 6.792497, 1.008463], [4.325161, 2.510649, 23.231697], [4.325588, 2.510309, 0.988305], [4.31994, -1.771036, 23.212026], [5.563746, 4.655553, 1.000416], [5.561124, 0.375571, 23.212389], [6.800226, 6.786256, 1.000523], [6.800989, 2.511926, 23.219389], [0.549358, 0.277641, 4.981323], [5.541679, 1.773796, 3.019537], [1.818877, 2.515507, 5.027762], [0.625126, 1.781787, 3.051456], [3.205025, 4.632539, 4.978474], [1.864335, 3.947273, 3.049566], [3.045321, 0.471497, 4.989573], [3.090666, 6.076607, 3.022534], [4.328382, 2.508006, 4.984694], [3.082727, 1.822054, 3.022533], [5.587935, 4.677416, 5.029136], [4.354629, 3.928073, 3.019476], [6.810532, 6.750033, 5.025025], [5.545284, 6.077555, 3.051802], [1.386469, -1.670281, 15.120438], [6.219545, 0.233763, 17.115823], [4.858961, 3.794344, 15.217159], [3.457498, 3.578986, 17.166517], [7.120967, 2.899176, 15.121198], [5.715986, 2.694582, 17.158358], [3.237421, -0.082902, 15.186815], [1.86126, -0.360991, 17.114246], [6.855028, 5.354708, 15.190334], [4.136282, -1.174714, 17.093674], [2.913414, 2.302487, 15.172042], [7.629002, 4.127049, 17.123573], [5.225553, 1.337721, 15.148652], [3.848316, 1.201243, 17.155329], [2.594903, 4.750665, 11.111919], [6.152657, 0.279956, 13.091703], [4.845176, 3.776891, 11.051745], [3.406781, 3.587062, 13.083873], [7.137419, 2.923323, 11.112298], [5.739418, 2.650074, 13.085306], [3.256254, -0.111263, 11.046738], [1.823968, -0.322855, 13.072415], [6.858349, 5.35859, 11.066263], [5.391824, 5.145588, 13.092039], [2.930698, 2.292616, 11.098665], [1.564152, 2.060331, 13.093377], [5.221442, 1.356036, 11.121949], [3.811205, 1.229695, 13.086196], [2.46331, 4.772441, 7.101503], [7.314749, 6.691764, 9.068648], [4.843269, 3.797615, 7.068876], [3.438853, 3.640065, 9.034704], [1.06321, 0.850018, 7.101143], [5.769864, 2.695957, 9.039808], [4.547727, 6.164274, 7.111252], [1.859156, -0.352007, 9.066002], [6.808405, 5.356695, 7.109818], [5.407744, 5.126195, 9.08726], [2.962167, 2.290662, 7.060293], [1.535143, 2.104113, 9.064865], [5.208951, 1.419282, 7.061013], [3.806316, 1.174699, 9.035736]]}, "relaxed_by_dft_angstrom": {"symbols": ["Co", "Co", "Co", "Co", "Co", "Co", "Co", "Co", "Co", "Co", "Co", "Co", "Co", "Co", "Co", "Co", "Co", "Co", "Co", "Co", "Co", "Co", "Co", "Co", "Co", "Co", "Co", "Co", "Co", "Co", "Co", "Co", "Co", "Co", "Co", "Co", "Co", "Co", "Co", "Co", "Co", "Co", "Co", "Co", "Co", "Co", "Co", "Co", "Co", "Co", "Co", "Co", "Co", "Co", "Co", "Co", "Co", "Co", "Co", "Co", "Co", "Co", "Co", "Co", "Co", "Ta", "Co", "Co", "Co", "Co", "Co", "Co", "Co", "Co", "Co", "Co", "Co", "Co", "Co", "Co", "Co", "Co", "Co", "Co"], "cell": [[6.178, 2.140122, 0.0], [1.2356, 6.420366, 0.0], [1.2356, -3.56687, 24.167073]], "positions": [[3.110221, 3.24644, 21.20558], [8.096773, 4.751404, 19.239679], [3.104762, -1.054146, 21.172069], [1.84579, -1.730275, 19.192483], [4.2996, 1.09248, 21.201402], [3.064442, 0.346545, 19.185005], [5.570173, 3.200731, 21.207647], [4.328485, 2.513448, 19.235903], [5.560595, -1.05269, 21.20041], [5.606986, 4.549247, 19.238988], [6.788647, 1.074548, 21.17331], [5.451602, 0.391119, 19.231564], [8.029953, 3.241702, 21.174693], [6.839437, 2.50754, 19.200724], [0.616503, 0.37198, 1.012687], [8.036537, 4.647458, 23.208805], [1.851419, 2.507498, 1.006017], [1.853366, -1.765345, 23.215481], [3.090923, 4.643699, 1.012128], [3.089096, 0.365348, 23.216361], [4.333043, 6.790681, 1.01166], [4.326305, 2.509983, 23.228359], [4.325773, 2.508898, 0.992442], [4.32151, -1.771971, 23.206829], [5.564949, 4.653661, 1.004856], [5.56339, 0.3752, 23.208713], [6.801262, 6.783879, 1.00475], [6.803398, 2.510379, 23.215248], [0.55271, 0.265279, 4.972025], [5.542415, 1.770948, 3.013247], [1.818662, 2.510425, 5.026854], [0.62488, 1.779413, 3.047695], [3.21075, 4.627097, 4.978639], [1.865465, 3.942543, 3.045196], [3.047602, 0.466981, 4.993344], [3.093434, 6.07181, 3.018939], [4.330241, 2.504207, 4.987828], [3.083758, 1.816221, 3.019541], [5.591098, 4.671425, 5.038722], [4.356752, 3.924162, 3.015761], [6.812146, 6.743627, 5.023558], [5.547108, 6.072356, 3.050997], [1.394759, -1.668602, 15.10858], [6.221975, 0.226758, 17.11323], [4.862351, 3.801671, 15.22311], [3.451632, 3.569976, 17.168045], [7.116661, 2.909015, 15.108383], [5.711855, 2.691955, 17.162721], [3.240192, -0.090349, 15.184878], [1.856041, -0.361928, 17.117497], [6.841663, 5.357716, 15.196743], [4.130506, -1.174167, 17.108937], [2.915073, 2.302149, 15.155372], [7.628526, 4.122751, 17.126844], [5.219302, 1.330494, 15.131369], [3.848614, 1.202737, 17.160468], [2.616726, 4.7582, 11.119399], [6.161723, 0.277109, 13.105862], [4.847226, 3.763356, 11.022005], [3.410025, 3.582026, 13.095559], [7.12197, 2.938461, 11.121605], [5.731523, 2.640529, 13.103204], [3.246893, -0.109319, 11.017733], [1.815359, -0.314355, 13.085602], [6.866852, 5.36841, 11.035032], [5.394364, 5.144893, 13.080295], [2.92852, 2.291693, 11.10275], [1.565447, 2.063897, 13.107947], [5.217279, 1.33729, 11.130276], [3.803278, 1.227974, 13.093925], [2.45435, 4.786009, 7.092218], [7.310459, 6.696847, 9.070259], [4.833675, 3.800787, 7.077305], [3.42839, 3.645461, 9.035814], [1.057998, 0.861967, 7.085708], [5.770776, 2.700136, 9.037956], [4.5434, 6.169239, 7.120324], [1.850971, -0.349252, 9.06491], [6.806285, 5.363148, 7.113051], [5.404108, 5.132688, 9.108873], [2.962025, 2.294103, 7.055509], [1.535326, 2.101738, 9.06457], [5.207904, 1.426542, 7.048671], [3.809055, 1.18732, 9.03962]]}}, {"cell": "Σ7(0001) twist boundary with one Ta", "site": "in place of one Co, 0.0 Å from site 6, with like sites only 2.42 Å apart, 12 neighbours at 2.52–2.59 Å and the next at 3.40, -0.4 µB", "energy_from_the_grain_eV": 0.266, "dft_version": "0.2.0", "k_mesh": [5, 5, 2], "energy_eV": -435858.24813942204, "stress_GPa": [[-3.1364, -0.0058, 0.0061], [-0.0058, -3.1233, -0.016], [0.0061, -0.016, -4.8547]], "total_site_moment_bohr_magnetons": 155.59, "start_made_by": "relaxation in the learned potential PET-OMat", "start_angstrom": {"symbols": ["Co", "Co", "Co", "Co", "Co", "Co", "Co", "Co", "Co", "Co", "Co", "Co", "Co", "Co", "Co", "Co", "Co", "Co", "Co", "Co", "Co", "Ta", "Co", "Co", "Co", "Co", "Co", "Co", "Co", "Co", "Co", "Co", "Co", "Co", "Co", "Co", "Co", "Co", "Co", "Co", "Co", "Co", "Co", "Co", "Co", "Co", "Co", "Co", "Co", "Co", "Co", "Co", "Co", "Co", "Co", "Co", "Co", "Co", "Co", "Co", "Co", "Co", "Co", "Co", "Co", "Co", "Co", "Co", "Co", "Co", "Co", "Co", "Co", "Co", "Co", "Co", "Co", "Co", "Co", "Co", "Co", "Co", "Co", "Co"], "cell": [[6.178, 2.140122, 0.0], [1.2356, 6.420366, 0.0], [1.2356, -3.56687, 24.167073]], "positions": [[3.076035, 3.258471, 21.111912], [8.099997, 4.718832, 19.173671], [3.102155, -1.087799, 21.146789], [1.838568, -1.734422, 19.145366], [4.307165, 1.039854, 21.111912], [3.071872, 0.324501, 19.145366], [5.61298, 3.215353, 21.111912], [4.33206, 2.504559, 19.202153], [5.56766, -1.062311, 21.143026], [5.601307, 4.55466, 19.173671], [6.778339, 1.085624, 21.146789], [5.472876, 0.380308, 19.173671], [8.058086, 3.23561, 21.146789], [6.85014, 2.503234, 19.145366], [0.575915, 0.391676, 1.088086], [7.986564, 4.635582, 23.200208], [1.845716, 2.477379, 1.00565], [1.819313, -1.73518, 23.208777], [3.097542, 4.588328, 1.088086], [3.082156, 0.308204, 23.208777], [4.380322, 6.813917, 1.088086], [4.33206, 2.504559, 23.235499], [4.33206, 2.504559, 1.017106], [4.350328, -1.725846, 23.200208], [5.551692, 4.671387, 1.00565], [5.601687, 0.323697, 23.200208], [6.834372, 6.785279, 1.00565], [6.859111, 2.520288, 23.208777], [0.558371, 0.27481, 5.01581], [5.53751, 1.758669, 3.065535], [1.822883, 2.511214, 5.071513], [0.631314, 1.786008, 3.091353], [3.207526, 4.631568, 5.01581], [1.862318, 3.939138, 3.091353], [3.052284, 0.46718, 5.01581], [3.09646, 6.071429, 3.040929], [4.33206, 2.504559, 5.029632], [3.083374, 1.833554, 3.065535], [5.592412, 4.674242, 5.071513], [4.375295, 3.921456, 3.065535], [6.816486, 6.748587, 5.071513], [5.56015, 6.068776, 3.091353], [1.361996, -1.678134, 15.095728], [6.207965, 0.23248, 17.050166], [4.872307, 3.83916, 15.128185], [3.463876, 3.590512, 17.110744], [7.137174, 2.887813, 15.095728], [5.706615, 2.713453, 17.110744], [3.26141, -0.116367, 15.095728], [1.86086, -0.348937, 17.060912], [6.80326, 5.358055, 15.091907], [4.126185, -1.155185, 17.050166], [2.906139, 2.305127, 15.128185], [7.604429, 4.156139, 17.050166], [5.217734, 1.369392, 15.128185], [3.825689, 1.209714, 17.110744], [2.566285, 4.742178, 11.120529], [6.098579, 0.268248, 13.083602], [4.857253, 3.826943, 11.128368], [3.449352, 3.620096, 13.076387], [7.15278, 2.914955, 11.120529], [5.739498, 2.711239, 13.076387], [3.277113, -0.143454, 11.120529], [1.86086, -0.348937, 13.06336], [6.80326, 5.358055, 11.140869], [5.385503, 5.152567, 13.083602], [2.924246, 2.298197, 11.128368], [1.512097, 2.092864, 13.083602], [5.214681, 1.388538, 11.128368], [3.807331, 1.182344, 13.076387], [2.458214, 4.77277, 7.141493], [7.305782, 6.687198, 9.10857], [4.834306, 3.801213, 7.106033], [3.444495, 3.640304, 9.079384], [1.05531, 0.85313, 7.141493], [5.759426, 2.705341, 9.079384], [4.540255, 6.168023, 7.141493], [1.86086, -0.348937, 9.103276], [6.80326, 5.358055, 7.148062], [5.400926, 5.12868, 9.10857], [2.958003, 2.291192, 7.106033], [1.52507, 2.118165, 9.10857], [5.203871, 1.421275, 7.106033], [3.792259, 1.168034, 9.079384]]}, "relaxed_by_dft_angstrom": {"symbols": ["Co", "Co", "Co", "Co", "Co", "Co", "Co", "Co", "Co", "Co", "Co", "Co", "Co", "Co", "Co", "Co", "Co", "Co", "Co", "Co", "Co", "Ta", "Co", "Co", "Co", "Co", "Co", "Co", "Co", "Co", "Co", "Co", "Co", "Co", "Co", "Co", "Co", "Co", "Co", "Co", "Co", "Co", "Co", "Co", "Co", "Co", "Co", "Co", "Co", "Co", "Co", "Co", "Co", "Co", "Co", "Co", "Co", "Co", "Co", "Co", "Co", "Co", "Co", "Co", "Co", "Co", "Co", "Co", "Co", "Co", "Co", "Co", "Co", "Co", "Co", "Co", "Co", "Co", "Co", "Co", "Co", "Co", "Co", "Co"], "cell": [[6.178, 2.140122, 0.0], [1.2356, 6.420366, 0.0], [1.2356, -3.56687, 24.167073]], "positions": [[3.084943, 3.254117, 21.112446], [8.100863, 4.72281, 19.166667], [3.102948, -1.093861, 21.158307], [1.834872, -1.732623, 19.144748], [4.306482, 1.049745, 21.112446], [3.072162, 0.3204, 19.144748], [5.604755, 3.209816, 21.112446], [4.33206, 2.504559, 19.189661], [5.56766, -1.062311, 21.154793], [5.60432, 4.551921, 19.166667], [6.772692, 1.087968, 21.158307], [5.468997, 0.37907, 19.166667], [8.062939, 3.239327, 21.158307], [6.853546, 2.505535, 19.144748], [0.56985, 0.402373, 1.119406], [7.986344, 4.641152, 23.188523], [1.842854, 2.457764, 0.998431], [1.810178, -1.731542, 23.19462], [3.091312, 4.577727, 1.119406], [3.083572, 0.298474, 23.19462], [4.392618, 6.813822, 1.119406], [4.33206, 2.504559, 23.255158], [4.33206, 2.504559, 1.014422], [4.355262, -1.72844, 23.188523], [5.536137, 4.683672, 0.998431], [5.596974, 0.320722, 23.188523], [6.852788, 6.792608, 0.998431], [6.86683, 2.52638, 23.19462], [0.555441, 0.271954, 5.012006], [5.532425, 1.753137, 3.061164], [1.818097, 2.511217, 5.084546], [0.633784, 1.788374, 3.091053], [3.211463, 4.630459, 5.012006], [1.859033, 3.940095, 3.091053], [3.051276, 0.471144, 5.012006], [3.09646, 6.071429, 3.030993], [4.33206, 2.504559, 5.03602], [3.081126, 1.840724, 3.061164], [5.594807, 4.678387, 5.084546], [4.382628, 3.919817, 3.061164], [6.818876, 6.744441, 5.084546], [5.560963, 6.065453, 3.091053], [1.362719, -1.678088, 15.089051], [6.210397, 0.230562, 17.046548], [4.873106, 3.838847, 15.124672], [3.464913, 3.591513, 17.111434], [7.136851, 2.887164, 15.089051], [5.706963, 2.712054, 17.111434], [3.261009, -0.115763, 15.089051], [1.86086, -0.348937, 17.059907], [6.80326, 5.358055, 15.088586], [4.126631, -1.152121, 17.046548], [2.90601, 2.305975, 15.124672], [7.601552, 4.154993, 17.046548], [5.217064, 1.368856, 15.124672], [3.824304, 1.210112, 17.111434], [2.566902, 4.742503, 11.116826], [6.098399, 0.268724, 13.085575], [4.857492, 3.825771, 11.122817], [3.449745, 3.620168, 13.079523], [7.152755, 2.91426, 11.116826], [5.739363, 2.710862, 13.079523], [3.276523, -0.143085, 11.116826], [1.86086, -0.348937, 13.067338], [6.80326, 5.358055, 11.135401], [5.385181, 5.152172, 13.085575], [2.925141, 2.298991, 11.122817], [1.5126, 2.092782, 13.085575], [5.213547, 1.388916, 11.122817], [3.807072, 1.182647, 13.079523], [2.457476, 4.773519, 7.136833], [7.308775, 6.687599, 9.114156], [4.830565, 3.801073, 7.10817], [3.442665, 3.639649, 9.083399], [1.056328, 0.853395, 7.136833], [5.759774, 2.707253, 9.083399], [4.539976, 6.167008, 7.136833], [1.86086, -0.348937, 9.101272], [6.80326, 5.358055, 7.152001], [5.399084, 5.131072, 9.114156], [2.959994, 2.288021, 7.10817], [1.523921, 2.115373, 9.114156], [5.205621, 1.424585, 7.10817], [3.793741, 1.166776, 9.083399]]}}], "run_times": ["r²SCAN lattice constants in the DFT code (2 atoms): 114 s on 16 vCPUs (AMD EPYC).", "r²SCAN equation of state in the DFT code (2 atoms): 35 s on 16 vCPUs (AMD EPYC).", "vibrations with the learned potential PET-OMat (96 atoms): 72 s on 16 vCPUs (AMD EPYC).", "search for sites, and vibrations, with the learned potential PET-OMat, 4 runs (80 to 96 atoms): 63 to 179 s each on 16 vCPUs (AMD EPYC, Intel Xeon).", "r²SCAN relaxation, 13 runs (80 to 96 atoms): 153 to 2,499 s each on 60 vCPUs (AMD EPYC).", "search for the boundary's structure with the learned potential PET-OMat, 3 runs (80 to 96 atoms): 78 to 117 s each on 16 vCPUs (Intel Xeon).", "r²SCAN relaxation (84 atoms): 2,105 s on 16 vCPUs (Intel Xeon)."]}